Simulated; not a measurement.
{"series": "S, at the vacancy that O134 leaves in a stack of amorphous Al₂O₃ on amorphous InGa₃Zn₂O₈, and in stacks made from the same glass, by the channel's share of In among In and Ga", "what_changes": "the channel's share of In among In and Ga, and with it the glass's own bonds and built-in field, as it rearranged when its cations were replaced. So a change between members is partly an accident of this small cell, and needn't have the sign of the mean over a film", "about": "These values are gathered from the members' own records, and the series may have further members that aren't given here. A pair of members is compared in the methods that have both. The methods disagree on it if two put it in opposite orders, each by more than any stated margin, and it's otherwise too close to tell if one is within that margin. Signs are counted likewise. A percentage is null where the mean size is within the margin. Agreement between methods doesn't show that they're right.", "quantities": [{"quantity": "the binding energy against the free atoms or radicals, in eV, with the Fermi level at mid-gap in the material that each member names", "methods_and_checks": [{"for": ["25%: a vacancy of O, with amorphous InGa₃Zn₂O₈", "75%: a vacancy of O, with amorphous In₃GaZn₂O₈"], "about": "Plane-wave PAW DFT, with waves that fade out about a cutoff of 510 eV and end at 561, the one k-point (¼, ¼, ¼) and 0.01 eV of Gaussian smearing. The meta-GGA r²SCAN and the screened hybrid HSE06 each relaxed all the atoms, at a fixed lattice. The learned potential PET-MAD proposed the forms. Each defect is in its lowest held charge, and a group such as OH is whole unless a note says otherwise. A layer's band edges are calculated apart, in the same functional on a k-mesh, and lined up by the potential at its inner atoms. They are the bulk material's, and lack a thin layer's confinement, though a monolayer's are those of the lone sheet. A crystal's have r²SCAN's shift from spin–orbit coupling, which nothing else has, and a glass's lie in the tails of its bands. Against 10 measured activation energies of H₂'s reaction with dangling bonds and of the H's loss, with zero-point terms, HSE06 was 0.35 eV off on average (16% of their size). That missed our marks, but beat predicting no change between like cases. The others' mean misses were: HISS 0.36 eV (17%), r²SCAN 0.39 eV (18%). At the Si and Ge of a channel, its barriers counted from H₂ in the gas were on average 0.33 eV too low (21%), and its energies to free an H atom 0.48 eV too high (18%). Some of the measured barriers count from H₂ dissolved in the oxide, which could move that first error by 0.1 eV (6%) either way. Those are all in Si, SiGe, SiC or SiO₂, and no other material's, passivant's or step's energy was checked. r²SCAN's anharmonic X–H stretches were on average 2.6% from 12 measured ones, some of them on free surfaces. That failed our check, as it did no better between like cases than predicting no change. Against 10 measured levels of dangling bonds at Si and SiC under SiO₂, HSE06 was 0.58 eV off on average (28% of the gap). That failed our check, as it did no better between like cases than predicting no change. On Si its +1/0 levels were on average 0.31 eV too low (28%), and its 0/−1 levels 0.13 eV too high (12%). On SiC those of a C adatom over a second-layer C, which may not be the measured centre, were 2.01 eV too high (62%). Against 46 measured levels of main-group defects in bulk crystals, placed in the middle of such stacks' channels, HSE06 gave a value for 43, and was 0.13 eV off on average (7% of the gap). That missed our marks, but beat predicting no change between like cases. Against 24 measured levels of transition metals placed likewise, HSE06 was 0.18 eV off on average (13% of the gap). That passed our check. Against 9 measured levels in insulators, which are less surely assigned, HSE06 gave a value for 7, and was 0.54 eV off on average (8% of the insulator's calculated gap), mostly too low. That missed our marks, but beat predicting no change between like cases. Against 36 measured valence offsets at insulators, HSE06 was 0.73 eV off on average (36% of their size), mostly too low. That missed our marks, but beat predicting no change between like cases. HSE06's isotropic hyperfine couplings were a median of 22% from 9 measured ones. That missed our marks, but beat predicting no change between like cases."}, {"for": ["50%: a vacancy of O, with amorphous InGaZnO₄"], "about": "Plane-wave PAW DFT, with waves that fade out about a cutoff of 510 eV and end at 561, the one k-point (¼, ¼, ¼) and 0.01 eV of Gaussian smearing. The meta-GGA r²SCAN and the screened hybrid HSE06 each relaxed all the atoms, at a fixed lattice. The learned potential PET-MAD proposed the forms. Each defect is in its lowest held charge, and a group such as OH is whole unless a note says otherwise. A layer's band edges are calculated apart, in the same functional on a k-mesh, and lined up by the potential at its inner atoms. They are the bulk material's, and lack a thin layer's confinement, though a monolayer's are those of the lone sheet. A crystal's have r²SCAN's shift from spin–orbit coupling, which nothing else has, and a glass's lie in the tails of its bands. Against 10 measured activation energies of H₂'s reaction with dangling bonds and of the H's loss, with zero-point terms, HSE06 was 0.35 eV off on average (16% of their size). That missed our marks, but beat predicting no change between like cases. The others' mean misses were: HISS 0.36 eV (17%), r²SCAN 0.39 eV (18%). At the Si and Ge of a channel, its barriers counted from H₂ in the gas were on average 0.33 eV too low (21%), and its energies to free an H atom 0.48 eV too high (18%). Some of the measured barriers count from H₂ dissolved in the oxide, which could move that first error by 0.1 eV (6%) either way. Those are all in Si, SiGe, SiC or SiO₂, and no other material's, passivant's or step's energy was checked. r²SCAN's anharmonic X–H stretches were on average 2.6% from 12 measured ones, some of them on free surfaces. That failed our check, as it did no better between like cases than predicting no change. Against 10 measured levels of dangling bonds at Si and SiC under SiO₂, HSE06 was 0.58 eV off on average (28% of the gap). That failed our check, as it did no better between like cases than predicting no change. On Si its +1/0 levels were on average 0.31 eV too low (28%), and its 0/−1 levels 0.13 eV too high (12%). On SiC those of a C adatom over a second-layer C, which may not be the measured centre, were 2.01 eV too high (62%). Against 46 measured levels of main-group defects in bulk crystals, placed in the middle of such stacks' channels, HSE06 gave a value for 43, and was 0.13 eV off on average (7% of the gap). That missed our marks, but beat predicting no change between like cases. Against 24 measured levels of transition metals placed likewise, HSE06 was 0.18 eV off on average (13% of the gap). That passed our check. Against 9 measured levels in insulators, which are less surely assigned, HSE06 gave a value for 7, and was 0.54 eV off on average (8% of the insulator's calculated gap), mostly too low. That missed our marks, but beat predicting no change between like cases. Against 36 measured valence offsets at insulators, HSE06 was 0.73 eV off on average (36% of their size), mostly too low. That missed our marks, but beat predicting no change between like cases. HSE06's isotropic hyperfine couplings were a median of 22% from 9 measured ones. That missed our marks, but beat predicting no change between like cases. For amorphous Al₂O₃ on amorphous InGaZnO₄, the HSE06 barrier for holes from amorphous InGaZnO₄ into amorphous Al₂O₃, as a mean over its interfaces, is 1.21 eV (127%) under one laboratory's measurement, and has the opposite sign, so which side's band edge is the higher is probably wrong here."}], "members": [{"member": "25%: a vacancy of O, with amorphous InGa₃Zn₂O₈", "note": "At mid-gap HSE06 has the charge +2 when bare, and +2 with the passivant. In HSE06's charge +6 the passivant has left the vacancy's neighbours, and bonds only to O112, O62 and O106. That charge's energies and levels are those of the open vacancy with the passivant beside it. In HSE06's charge +5 the passivant has left the vacancy's neighbours, and bonds only to O112 and O62. That charge's energies and levels are those of the open vacancy with the passivant beside it. In HSE06's charge +3 and +2 the passivated vacancy has moved or spread, by the test that the bare one has. Such a charge's energies and levels include that rearrangement. With the passivant: In HSE06 these atoms have left their sites in the clean stack, by up to 2.6 Å: in charge +6, +5 and +1, Al179; in charge +4, S271 and Al179; in charge +3 and +2, S271, O112 and Al179. The energies and levels of such a charge include that rearrangement. With the passivant: In HSE06's charge +6, +5, +4, +3 and +2 the stack has rebonded well beyond the defect, and an atom over 5 Å away has moved by over 1 Å. Its energy and levels include that rearrangement. With the passivant: In HSE06 the far atoms' potential fits the model of charge +6, +5 and +3 poorly, so its correction is less sure."}, {"member": "50%: a vacancy of O, with amorphous InGaZnO₄", "note": "At mid-gap HSE06 has the charge +2 when bare, and +4 with the passivant. In HSE06's charge +6 the passivant has left the vacancy's neighbours, and bonds only to O130, O117 and O112. That charge's energies and levels are those of the open vacancy with the passivant beside it. In HSE06's charge +4 the passivant has left the vacancy's neighbours, and bonds only to O130 and O112. That charge's energies and levels are those of the open vacancy with the passivant beside it. With the passivant: In HSE06 these atoms have left their sites in the clean stack, by up to 2.3 Å: in charge +6, O117, O130 and Al149; in charge +5, S271, O130 and Al149; in charge +4, +3, +2 and +1, Al149. The energies and levels of such a charge include that rearrangement. With the passivant: In charge +3 the atoms ended in different forms in HSE06 and r²SCAN, so part of their difference is one of structure. With the passivant: In HSE06's charge +6 the stack has rebonded well beyond the defect, and an atom over 5 Å away has moved by over 1 Å. Its energy and levels include that rearrangement. With the passivant: In HSE06 the far atoms' potential fits the model of charge +6 poorly, so its correction is less sure.", "HSE06": 1.53, "HISS": 1.54, "r²SCAN": 1.11}, {"member": "75%: a vacancy of O, with amorphous In₃GaZn₂O₈", "note": "At mid-gap HSE06 has the charge +2 when bare, and +6 with the passivant. In HSE06's charge +6 the passivant has left the vacancy's neighbours, and bonds only to O84, O112 and O130. That charge's energies and levels are those of the open vacancy with the passivant beside it. In HSE06's charge +5 the passivant has left the vacancy's neighbours, and bonds only to O84 and O112. That charge's energies and levels are those of the open vacancy with the passivant beside it. In HSE06's charge +4 the passivant has left the vacancy's neighbours, and bonds only to O84 and O112. That charge's energies and levels are those of the open vacancy with the passivant beside it. With the passivant: In HSE06 these atoms have left their sites in the clean stack, by up to 1.5 Å: in charge +5, Zn59. The energies and levels of such a charge include that rearrangement. ", "r²SCAN": 1.09}]}, {"quantity": "the energy that passivation takes up, in eV, with atoms exchanged with their elements and the Fermi level at mid-gap in the material that each member names", "methods_and_checks": [{"for": ["25%: a vacancy of O, with amorphous InGa₃Zn₂O₈", "75%: a vacancy of O, with amorphous In₃GaZn₂O₈"], "about": "Plane-wave PAW DFT, with waves that fade out about a cutoff of 510 eV and end at 561, the one k-point (¼, ¼, ¼) and 0.01 eV of Gaussian smearing. The meta-GGA r²SCAN and the screened hybrid HSE06 each relaxed all the atoms, at a fixed lattice. The learned potential PET-MAD proposed the forms. Each defect is in its lowest held charge, and a group such as OH is whole unless a note says otherwise. A layer's band edges are calculated apart, in the same functional on a k-mesh, and lined up by the potential at its inner atoms. They are the bulk material's, and lack a thin layer's confinement, though a monolayer's are those of the lone sheet. A crystal's have r²SCAN's shift from spin–orbit coupling, which nothing else has, and a glass's lie in the tails of its bands. Against 10 measured activation energies of H₂'s reaction with dangling bonds and of the H's loss, with zero-point terms, HSE06 was 0.35 eV off on average (16% of their size). That missed our marks, but beat predicting no change between like cases. The others' mean misses were: HISS 0.36 eV (17%), r²SCAN 0.39 eV (18%). At the Si and Ge of a channel, its barriers counted from H₂ in the gas were on average 0.33 eV too low (21%), and its energies to free an H atom 0.48 eV too high (18%). Some of the measured barriers count from H₂ dissolved in the oxide, which could move that first error by 0.1 eV (6%) either way. Those are all in Si, SiGe, SiC or SiO₂, and no other material's, passivant's or step's energy was checked. r²SCAN's anharmonic X–H stretches were on average 2.6% from 12 measured ones, some of them on free surfaces. That failed our check, as it did no better between like cases than predicting no change. Against 10 measured levels of dangling bonds at Si and SiC under SiO₂, HSE06 was 0.58 eV off on average (28% of the gap). That failed our check, as it did no better between like cases than predicting no change. On Si its +1/0 levels were on average 0.31 eV too low (28%), and its 0/−1 levels 0.13 eV too high (12%). On SiC those of a C adatom over a second-layer C, which may not be the measured centre, were 2.01 eV too high (62%). Against 46 measured levels of main-group defects in bulk crystals, placed in the middle of such stacks' channels, HSE06 gave a value for 43, and was 0.13 eV off on average (7% of the gap). That missed our marks, but beat predicting no change between like cases. Against 24 measured levels of transition metals placed likewise, HSE06 was 0.18 eV off on average (13% of the gap). That passed our check. Against 9 measured levels in insulators, which are less surely assigned, HSE06 gave a value for 7, and was 0.54 eV off on average (8% of the insulator's calculated gap), mostly too low. That missed our marks, but beat predicting no change between like cases. Against 36 measured valence offsets at insulators, HSE06 was 0.73 eV off on average (36% of their size), mostly too low. That missed our marks, but beat predicting no change between like cases. HSE06's isotropic hyperfine couplings were a median of 22% from 9 measured ones. That missed our marks, but beat predicting no change between like cases."}, {"for": ["50%: a vacancy of O, with amorphous InGaZnO₄"], "about": "Plane-wave PAW DFT, with waves that fade out about a cutoff of 510 eV and end at 561, the one k-point (¼, ¼, ¼) and 0.01 eV of Gaussian smearing. The meta-GGA r²SCAN and the screened hybrid HSE06 each relaxed all the atoms, at a fixed lattice. The learned potential PET-MAD proposed the forms. Each defect is in its lowest held charge, and a group such as OH is whole unless a note says otherwise. A layer's band edges are calculated apart, in the same functional on a k-mesh, and lined up by the potential at its inner atoms. They are the bulk material's, and lack a thin layer's confinement, though a monolayer's are those of the lone sheet. A crystal's have r²SCAN's shift from spin–orbit coupling, which nothing else has, and a glass's lie in the tails of its bands. Against 10 measured activation energies of H₂'s reaction with dangling bonds and of the H's loss, with zero-point terms, HSE06 was 0.35 eV off on average (16% of their size). That missed our marks, but beat predicting no change between like cases. The others' mean misses were: HISS 0.36 eV (17%), r²SCAN 0.39 eV (18%). At the Si and Ge of a channel, its barriers counted from H₂ in the gas were on average 0.33 eV too low (21%), and its energies to free an H atom 0.48 eV too high (18%). Some of the measured barriers count from H₂ dissolved in the oxide, which could move that first error by 0.1 eV (6%) either way. Those are all in Si, SiGe, SiC or SiO₂, and no other material's, passivant's or step's energy was checked. r²SCAN's anharmonic X–H stretches were on average 2.6% from 12 measured ones, some of them on free surfaces. That failed our check, as it did no better between like cases than predicting no change. Against 10 measured levels of dangling bonds at Si and SiC under SiO₂, HSE06 was 0.58 eV off on average (28% of the gap). That failed our check, as it did no better between like cases than predicting no change. On Si its +1/0 levels were on average 0.31 eV too low (28%), and its 0/−1 levels 0.13 eV too high (12%). On SiC those of a C adatom over a second-layer C, which may not be the measured centre, were 2.01 eV too high (62%). Against 46 measured levels of main-group defects in bulk crystals, placed in the middle of such stacks' channels, HSE06 gave a value for 43, and was 0.13 eV off on average (7% of the gap). That missed our marks, but beat predicting no change between like cases. Against 24 measured levels of transition metals placed likewise, HSE06 was 0.18 eV off on average (13% of the gap). That passed our check. Against 9 measured levels in insulators, which are less surely assigned, HSE06 gave a value for 7, and was 0.54 eV off on average (8% of the insulator's calculated gap), mostly too low. That missed our marks, but beat predicting no change between like cases. Against 36 measured valence offsets at insulators, HSE06 was 0.73 eV off on average (36% of their size), mostly too low. That missed our marks, but beat predicting no change between like cases. HSE06's isotropic hyperfine couplings were a median of 22% from 9 measured ones. That missed our marks, but beat predicting no change between like cases. For amorphous Al₂O₃ on amorphous InGaZnO₄, the HSE06 barrier for holes from amorphous InGaZnO₄ into amorphous Al₂O₃, as a mean over its interfaces, is 1.21 eV (127%) under one laboratory's measurement, and has the opposite sign, so which side's band edge is the higher is probably wrong here."}], "members": [{"member": "25%: a vacancy of O, with amorphous InGa₃Zn₂O₈", "note": "At mid-gap HSE06 has the charge +2 when bare, and +2 with the passivant. In HSE06's charge +6 the passivant has left the vacancy's neighbours, and bonds only to O112, O62 and O106. That charge's energies and levels are those of the open vacancy with the passivant beside it. In HSE06's charge +5 the passivant has left the vacancy's neighbours, and bonds only to O112 and O62. That charge's energies and levels are those of the open vacancy with the passivant beside it. In HSE06's charge +3 and +2 the passivated vacancy has moved or spread, by the test that the bare one has. Such a charge's energies and levels include that rearrangement. With the passivant: In HSE06 these atoms have left their sites in the clean stack, by up to 2.6 Å: in charge +6, +5 and +1, Al179; in charge +4, S271 and Al179; in charge +3 and +2, S271, O112 and Al179. The energies and levels of such a charge include that rearrangement. With the passivant: In HSE06's charge +6, +5, +4, +3 and +2 the stack has rebonded well beyond the defect, and an atom over 5 Å away has moved by over 1 Å. Its energy and levels include that rearrangement. With the passivant: In HSE06 the far atoms' potential fits the model of charge +6, +5 and +3 poorly, so its correction is less sure.", "HSE06": 0.01, "r²SCAN": 0.09}, {"member": "50%: a vacancy of O, with amorphous InGaZnO₄", "note": "At mid-gap HSE06 has the charge +2 when bare, and +4 with the passivant. In HSE06's charge +6 the passivant has left the vacancy's neighbours, and bonds only to O130, O117 and O112. That charge's energies and levels are those of the open vacancy with the passivant beside it. In HSE06's charge +4 the passivant has left the vacancy's neighbours, and bonds only to O130 and O112. That charge's energies and levels are those of the open vacancy with the passivant beside it. With the passivant: In HSE06 these atoms have left their sites in the clean stack, by up to 2.3 Å: in charge +6, O117, O130 and Al149; in charge +5, S271, O130 and Al149; in charge +4, +3, +2 and +1, Al149. The energies and levels of such a charge include that rearrangement. With the passivant: In charge +3 the atoms ended in different forms in HSE06 and r²SCAN, so part of their difference is one of structure. With the passivant: In HSE06's charge +6 the stack has rebonded well beyond the defect, and an atom over 5 Å away has moved by over 1 Å. Its energy and levels include that rearrangement. With the passivant: In HSE06 the far atoms' potential fits the model of charge +6 poorly, so its correction is less sure.", "HSE06": 1.31, "HISS": 1.15, "r²SCAN": 1.84}, {"member": "75%: a vacancy of O, with amorphous In₃GaZn₂O₈", "note": "At mid-gap HSE06 has the charge +2 when bare, and +6 with the passivant. In HSE06's charge +6 the passivant has left the vacancy's neighbours, and bonds only to O84, O112 and O130. That charge's energies and levels are those of the open vacancy with the passivant beside it. In HSE06's charge +5 the passivant has left the vacancy's neighbours, and bonds only to O84 and O112. That charge's energies and levels are those of the open vacancy with the passivant beside it. In HSE06's charge +4 the passivant has left the vacancy's neighbours, and bonds only to O84 and O112. That charge's energies and levels are those of the open vacancy with the passivant beside it. With the passivant: In HSE06 these atoms have left their sites in the clean stack, by up to 1.5 Å: in charge +5, Zn59. The energies and levels of such a charge include that rearrangement. ", "r²SCAN": 1.86}]}, {"quantity": "the level +6/+5 with the passivant, in eV over the valence edge of the material that each member names", "methods_and_checks": [{"for": ["25%: a vacancy of O, with amorphous InGa₃Zn₂O₈", "75%: a vacancy of O, with amorphous In₃GaZn₂O₈"], "about": "Plane-wave PAW DFT, with waves that fade out about a cutoff of 510 eV and end at 561, the one k-point (¼, ¼, ¼) and 0.01 eV of Gaussian smearing. The meta-GGA r²SCAN and the screened hybrid HSE06 each relaxed all the atoms, at a fixed lattice. The learned potential PET-MAD proposed the forms. Each defect is in its lowest held charge, and a group such as OH is whole unless a note says otherwise. A layer's band edges are calculated apart, in the same functional on a k-mesh, and lined up by the potential at its inner atoms. They are the bulk material's, and lack a thin layer's confinement, though a monolayer's are those of the lone sheet. A crystal's have r²SCAN's shift from spin–orbit coupling, which nothing else has, and a glass's lie in the tails of its bands. Against 10 measured activation energies of H₂'s reaction with dangling bonds and of the H's loss, with zero-point terms, HSE06 was 0.35 eV off on average (16% of their size). That missed our marks, but beat predicting no change between like cases. The others' mean misses were: HISS 0.36 eV (17%), r²SCAN 0.39 eV (18%). At the Si and Ge of a channel, its barriers counted from H₂ in the gas were on average 0.33 eV too low (21%), and its energies to free an H atom 0.48 eV too high (18%). Some of the measured barriers count from H₂ dissolved in the oxide, which could move that first error by 0.1 eV (6%) either way. Those are all in Si, SiGe, SiC or SiO₂, and no other material's, passivant's or step's energy was checked. r²SCAN's anharmonic X–H stretches were on average 2.6% from 12 measured ones, some of them on free surfaces. That failed our check, as it did no better between like cases than predicting no change. Against 10 measured levels of dangling bonds at Si and SiC under SiO₂, HSE06 was 0.58 eV off on average (28% of the gap). That failed our check, as it did no better between like cases than predicting no change. On Si its +1/0 levels were on average 0.31 eV too low (28%), and its 0/−1 levels 0.13 eV too high (12%). On SiC those of a C adatom over a second-layer C, which may not be the measured centre, were 2.01 eV too high (62%). Against 46 measured levels of main-group defects in bulk crystals, placed in the middle of such stacks' channels, HSE06 gave a value for 43, and was 0.13 eV off on average (7% of the gap). That missed our marks, but beat predicting no change between like cases. Against 24 measured levels of transition metals placed likewise, HSE06 was 0.18 eV off on average (13% of the gap). That passed our check. Against 9 measured levels in insulators, which are less surely assigned, HSE06 gave a value for 7, and was 0.54 eV off on average (8% of the insulator's calculated gap), mostly too low. That missed our marks, but beat predicting no change between like cases. Against 36 measured valence offsets at insulators, HSE06 was 0.73 eV off on average (36% of their size), mostly too low. That missed our marks, but beat predicting no change between like cases. HSE06's isotropic hyperfine couplings were a median of 22% from 9 measured ones. That missed our marks, but beat predicting no change between like cases."}, {"for": ["50%: a vacancy of O, with amorphous InGaZnO₄"], "about": "Plane-wave PAW DFT, with waves that fade out about a cutoff of 510 eV and end at 561, the one k-point (¼, ¼, ¼) and 0.01 eV of Gaussian smearing. The meta-GGA r²SCAN and the screened hybrid HSE06 each relaxed all the atoms, at a fixed lattice. The learned potential PET-MAD proposed the forms. Each defect is in its lowest held charge, and a group such as OH is whole unless a note says otherwise. A layer's band edges are calculated apart, in the same functional on a k-mesh, and lined up by the potential at its inner atoms. They are the bulk material's, and lack a thin layer's confinement, though a monolayer's are those of the lone sheet. A crystal's have r²SCAN's shift from spin–orbit coupling, which nothing else has, and a glass's lie in the tails of its bands. Against 10 measured activation energies of H₂'s reaction with dangling bonds and of the H's loss, with zero-point terms, HSE06 was 0.35 eV off on average (16% of their size). That missed our marks, but beat predicting no change between like cases. The others' mean misses were: HISS 0.36 eV (17%), r²SCAN 0.39 eV (18%). At the Si and Ge of a channel, its barriers counted from H₂ in the gas were on average 0.33 eV too low (21%), and its energies to free an H atom 0.48 eV too high (18%). Some of the measured barriers count from H₂ dissolved in the oxide, which could move that first error by 0.1 eV (6%) either way. Those are all in Si, SiGe, SiC or SiO₂, and no other material's, passivant's or step's energy was checked. r²SCAN's anharmonic X–H stretches were on average 2.6% from 12 measured ones, some of them on free surfaces. That failed our check, as it did no better between like cases than predicting no change. Against 10 measured levels of dangling bonds at Si and SiC under SiO₂, HSE06 was 0.58 eV off on average (28% of the gap). That failed our check, as it did no better between like cases than predicting no change. On Si its +1/0 levels were on average 0.31 eV too low (28%), and its 0/−1 levels 0.13 eV too high (12%). On SiC those of a C adatom over a second-layer C, which may not be the measured centre, were 2.01 eV too high (62%). Against 46 measured levels of main-group defects in bulk crystals, placed in the middle of such stacks' channels, HSE06 gave a value for 43, and was 0.13 eV off on average (7% of the gap). That missed our marks, but beat predicting no change between like cases. Against 24 measured levels of transition metals placed likewise, HSE06 was 0.18 eV off on average (13% of the gap). That passed our check. Against 9 measured levels in insulators, which are less surely assigned, HSE06 gave a value for 7, and was 0.54 eV off on average (8% of the insulator's calculated gap), mostly too low. That missed our marks, but beat predicting no change between like cases. Against 36 measured valence offsets at insulators, HSE06 was 0.73 eV off on average (36% of their size), mostly too low. That missed our marks, but beat predicting no change between like cases. HSE06's isotropic hyperfine couplings were a median of 22% from 9 measured ones. That missed our marks, but beat predicting no change between like cases. For amorphous Al₂O₃ on amorphous InGaZnO₄, the HSE06 barrier for holes from amorphous InGaZnO₄ into amorphous Al₂O₃, as a mean over its interfaces, is 1.21 eV (127%) under one laboratory's measurement, and has the opposite sign, so which side's band edge is the higher is probably wrong here."}], "members": [{"member": "25%: a vacancy of O, with amorphous InGa₃Zn₂O₈", "note": "In HSE06 these two charges are never the lowest together. In HSE06's charge +6 the passivant has left the vacancy's neighbours, and bonds only to O112, O62 and O106. That charge's energies and levels are those of the open vacancy with the passivant beside it. In HSE06's charge +5 the passivant has left the vacancy's neighbours, and bonds only to O112 and O62. That charge's energies and levels are those of the open vacancy with the passivant beside it. In HSE06's charge +3 and +2 the passivated vacancy has moved or spread, by the test that the bare one has. Such a charge's energies and levels include that rearrangement. With the passivant: In HSE06 these atoms have left their sites in the clean stack, by up to 2.6 Å: in charge +6, +5 and +1, Al179; in charge +4, S271 and Al179; in charge +3 and +2, S271, O112 and Al179. The energies and levels of such a charge include that rearrangement. With the passivant: In HSE06's charge +6, +5, +4, +3 and +2 the stack has rebonded well beyond the defect, and an atom over 5 Å away has moved by over 1 Å. Its energy and levels include that rearrangement. With the passivant: In HSE06 the far atoms' potential fits the model of charge +6, +5 and +3 poorly, so its correction is less sure.", "HISS": 2.6, "TASK": 1.64, "r²SCAN": 1.23}, {"member": "50%: a vacancy of O, with amorphous InGaZnO₄", "note": "In HSE06 these two charges are never the lowest together. In HSE06's charge +6 the passivant has left the vacancy's neighbours, and bonds only to O130, O117 and O112. That charge's energies and levels are those of the open vacancy with the passivant beside it. In HSE06's charge +4 the passivant has left the vacancy's neighbours, and bonds only to O130 and O112. That charge's energies and levels are those of the open vacancy with the passivant beside it. With the passivant: In HSE06 these atoms have left their sites in the clean stack, by up to 2.3 Å: in charge +6, O117, O130 and Al149; in charge +5, S271, O130 and Al149; in charge +4, +3, +2 and +1, Al149. The energies and levels of such a charge include that rearrangement. With the passivant: In charge +3 the atoms ended in different forms in HSE06 and r²SCAN, so part of their difference is one of structure. With the passivant: In HSE06's charge +6 the stack has rebonded well beyond the defect, and an atom over 5 Å away has moved by over 1 Å. Its energy and levels include that rearrangement. With the passivant: In HSE06 the far atoms' potential fits the model of charge +6 poorly, so its correction is less sure."}, {"member": "75%: a vacancy of O, with amorphous In₃GaZn₂O₈", "note": "In HSE06 these two charges are never the lowest together. In HSE06's charge +6 the passivant has left the vacancy's neighbours, and bonds only to O84, O112 and O130. That charge's energies and levels are those of the open vacancy with the passivant beside it. In HSE06's charge +5 the passivant has left the vacancy's neighbours, and bonds only to O84 and O112. That charge's energies and levels are those of the open vacancy with the passivant beside it. In HSE06's charge +4 the passivant has left the vacancy's neighbours, and bonds only to O84 and O112. That charge's energies and levels are those of the open vacancy with the passivant beside it. With the passivant: In HSE06 these atoms have left their sites in the clean stack, by up to 1.5 Å: in charge +5, Zn59. The energies and levels of such a charge include that rearrangement. ", "TASK": 0.8}]}, {"quantity": "the level +5/+4 with the passivant, in eV over the valence edge of the material that each member names", "methods_and_checks": [{"for": ["25%: a vacancy of O, with amorphous InGa₃Zn₂O₈", "75%: a vacancy of O, with amorphous In₃GaZn₂O₈"], "about": "Plane-wave PAW DFT, with waves that fade out about a cutoff of 510 eV and end at 561, the one k-point (¼, ¼, ¼) and 0.01 eV of Gaussian smearing. The meta-GGA r²SCAN and the screened hybrid HSE06 each relaxed all the atoms, at a fixed lattice. The learned potential PET-MAD proposed the forms. Each defect is in its lowest held charge, and a group such as OH is whole unless a note says otherwise. A layer's band edges are calculated apart, in the same functional on a k-mesh, and lined up by the potential at its inner atoms. They are the bulk material's, and lack a thin layer's confinement, though a monolayer's are those of the lone sheet. A crystal's have r²SCAN's shift from spin–orbit coupling, which nothing else has, and a glass's lie in the tails of its bands. Against 10 measured activation energies of H₂'s reaction with dangling bonds and of the H's loss, with zero-point terms, HSE06 was 0.35 eV off on average (16% of their size). That missed our marks, but beat predicting no change between like cases. The others' mean misses were: HISS 0.36 eV (17%), r²SCAN 0.39 eV (18%). At the Si and Ge of a channel, its barriers counted from H₂ in the gas were on average 0.33 eV too low (21%), and its energies to free an H atom 0.48 eV too high (18%). Some of the measured barriers count from H₂ dissolved in the oxide, which could move that first error by 0.1 eV (6%) either way. Those are all in Si, SiGe, SiC or SiO₂, and no other material's, passivant's or step's energy was checked. r²SCAN's anharmonic X–H stretches were on average 2.6% from 12 measured ones, some of them on free surfaces. That failed our check, as it did no better between like cases than predicting no change. Against 10 measured levels of dangling bonds at Si and SiC under SiO₂, HSE06 was 0.58 eV off on average (28% of the gap). That failed our check, as it did no better between like cases than predicting no change. On Si its +1/0 levels were on average 0.31 eV too low (28%), and its 0/−1 levels 0.13 eV too high (12%). On SiC those of a C adatom over a second-layer C, which may not be the measured centre, were 2.01 eV too high (62%). Against 46 measured levels of main-group defects in bulk crystals, placed in the middle of such stacks' channels, HSE06 gave a value for 43, and was 0.13 eV off on average (7% of the gap). That missed our marks, but beat predicting no change between like cases. Against 24 measured levels of transition metals placed likewise, HSE06 was 0.18 eV off on average (13% of the gap). That passed our check. Against 9 measured levels in insulators, which are less surely assigned, HSE06 gave a value for 7, and was 0.54 eV off on average (8% of the insulator's calculated gap), mostly too low. That missed our marks, but beat predicting no change between like cases. Against 36 measured valence offsets at insulators, HSE06 was 0.73 eV off on average (36% of their size), mostly too low. That missed our marks, but beat predicting no change between like cases. HSE06's isotropic hyperfine couplings were a median of 22% from 9 measured ones. That missed our marks, but beat predicting no change between like cases."}, {"for": ["50%: a vacancy of O, with amorphous InGaZnO₄"], "about": "Plane-wave PAW DFT, with waves that fade out about a cutoff of 510 eV and end at 561, the one k-point (¼, ¼, ¼) and 0.01 eV of Gaussian smearing. The meta-GGA r²SCAN and the screened hybrid HSE06 each relaxed all the atoms, at a fixed lattice. The learned potential PET-MAD proposed the forms. Each defect is in its lowest held charge, and a group such as OH is whole unless a note says otherwise. A layer's band edges are calculated apart, in the same functional on a k-mesh, and lined up by the potential at its inner atoms. They are the bulk material's, and lack a thin layer's confinement, though a monolayer's are those of the lone sheet. A crystal's have r²SCAN's shift from spin–orbit coupling, which nothing else has, and a glass's lie in the tails of its bands. Against 10 measured activation energies of H₂'s reaction with dangling bonds and of the H's loss, with zero-point terms, HSE06 was 0.35 eV off on average (16% of their size). That missed our marks, but beat predicting no change between like cases. The others' mean misses were: HISS 0.36 eV (17%), r²SCAN 0.39 eV (18%). At the Si and Ge of a channel, its barriers counted from H₂ in the gas were on average 0.33 eV too low (21%), and its energies to free an H atom 0.48 eV too high (18%). Some of the measured barriers count from H₂ dissolved in the oxide, which could move that first error by 0.1 eV (6%) either way. Those are all in Si, SiGe, SiC or SiO₂, and no other material's, passivant's or step's energy was checked. r²SCAN's anharmonic X–H stretches were on average 2.6% from 12 measured ones, some of them on free surfaces. That failed our check, as it did no better between like cases than predicting no change. Against 10 measured levels of dangling bonds at Si and SiC under SiO₂, HSE06 was 0.58 eV off on average (28% of the gap). That failed our check, as it did no better between like cases than predicting no change. On Si its +1/0 levels were on average 0.31 eV too low (28%), and its 0/−1 levels 0.13 eV too high (12%). On SiC those of a C adatom over a second-layer C, which may not be the measured centre, were 2.01 eV too high (62%). Against 46 measured levels of main-group defects in bulk crystals, placed in the middle of such stacks' channels, HSE06 gave a value for 43, and was 0.13 eV off on average (7% of the gap). That missed our marks, but beat predicting no change between like cases. Against 24 measured levels of transition metals placed likewise, HSE06 was 0.18 eV off on average (13% of the gap). That passed our check. Against 9 measured levels in insulators, which are less surely assigned, HSE06 gave a value for 7, and was 0.54 eV off on average (8% of the insulator's calculated gap), mostly too low. That missed our marks, but beat predicting no change between like cases. Against 36 measured valence offsets at insulators, HSE06 was 0.73 eV off on average (36% of their size), mostly too low. That missed our marks, but beat predicting no change between like cases. HSE06's isotropic hyperfine couplings were a median of 22% from 9 measured ones. That missed our marks, but beat predicting no change between like cases. For amorphous Al₂O₃ on amorphous InGaZnO₄, the HSE06 barrier for holes from amorphous InGaZnO₄ into amorphous Al₂O₃, as a mean over its interfaces, is 1.21 eV (127%) under one laboratory's measurement, and has the opposite sign, so which side's band edge is the higher is probably wrong here."}], "members": [{"member": "25%: a vacancy of O, with amorphous InGa₃Zn₂O₈", "note": "In HSE06 these two charges are never the lowest together. In HSE06's charge +6 the passivant has left the vacancy's neighbours, and bonds only to O112, O62 and O106. That charge's energies and levels are those of the open vacancy with the passivant beside it. In HSE06's charge +5 the passivant has left the vacancy's neighbours, and bonds only to O112 and O62. That charge's energies and levels are those of the open vacancy with the passivant beside it. In HSE06's charge +3 and +2 the passivated vacancy has moved or spread, by the test that the bare one has. Such a charge's energies and levels include that rearrangement. With the passivant: In HSE06 these atoms have left their sites in the clean stack, by up to 2.6 Å: in charge +6, +5 and +1, Al179; in charge +4, S271 and Al179; in charge +3 and +2, S271, O112 and Al179. The energies and levels of such a charge include that rearrangement. With the passivant: In HSE06's charge +6, +5, +4, +3 and +2 the stack has rebonded well beyond the defect, and an atom over 5 Å away has moved by over 1 Å. Its energy and levels include that rearrangement. With the passivant: In HSE06 the far atoms' potential fits the model of charge +6, +5 and +3 poorly, so its correction is less sure.", "HSE06": 1.1, "HISS": 1.92, "r²SCAN": 0.25}, {"member": "50%: a vacancy of O, with amorphous InGaZnO₄", "note": "In HSE06 these two charges are never the lowest together. In HSE06's charge +6 the passivant has left the vacancy's neighbours, and bonds only to O130, O117 and O112. That charge's energies and levels are those of the open vacancy with the passivant beside it. In HSE06's charge +4 the passivant has left the vacancy's neighbours, and bonds only to O130 and O112. That charge's energies and levels are those of the open vacancy with the passivant beside it. With the passivant: In HSE06 these atoms have left their sites in the clean stack, by up to 2.3 Å: in charge +6, O117, O130 and Al149; in charge +5, S271, O130 and Al149; in charge +4, +3, +2 and +1, Al149. The energies and levels of such a charge include that rearrangement. With the passivant: In charge +3 the atoms ended in different forms in HSE06 and r²SCAN, so part of their difference is one of structure. With the passivant: In HSE06's charge +6 the stack has rebonded well beyond the defect, and an atom over 5 Å away has moved by over 1 Å. Its energy and levels include that rearrangement. With the passivant: In HSE06 the far atoms' potential fits the model of charge +6 poorly, so its correction is less sure."}, {"member": "75%: a vacancy of O, with amorphous In₃GaZn₂O₈", "note": "In HSE06 these two charges are never the lowest together. In HSE06's charge +6 the passivant has left the vacancy's neighbours, and bonds only to O84, O112 and O130. That charge's energies and levels are those of the open vacancy with the passivant beside it. In HSE06's charge +5 the passivant has left the vacancy's neighbours, and bonds only to O84 and O112. That charge's energies and levels are those of the open vacancy with the passivant beside it. In HSE06's charge +4 the passivant has left the vacancy's neighbours, and bonds only to O84 and O112. That charge's energies and levels are those of the open vacancy with the passivant beside it. With the passivant: In HSE06 these atoms have left their sites in the clean stack, by up to 1.5 Å: in charge +5, Zn59. The energies and levels of such a charge include that rearrangement. ", "r²SCAN": 0.01}]}, {"quantity": "the level +4/+3 with the passivant, in eV over the valence edge of the material that each member names", "methods_and_checks": [{"for": ["25%: a vacancy of O, with amorphous InGa₃Zn₂O₈", "75%: a vacancy of O, with amorphous In₃GaZn₂O₈"], "about": "Plane-wave PAW DFT, with waves that fade out about a cutoff of 510 eV and end at 561, the one k-point (¼, ¼, ¼) and 0.01 eV of Gaussian smearing. The meta-GGA r²SCAN and the screened hybrid HSE06 each relaxed all the atoms, at a fixed lattice. The learned potential PET-MAD proposed the forms. Each defect is in its lowest held charge, and a group such as OH is whole unless a note says otherwise. A layer's band edges are calculated apart, in the same functional on a k-mesh, and lined up by the potential at its inner atoms. They are the bulk material's, and lack a thin layer's confinement, though a monolayer's are those of the lone sheet. A crystal's have r²SCAN's shift from spin–orbit coupling, which nothing else has, and a glass's lie in the tails of its bands. Against 10 measured activation energies of H₂'s reaction with dangling bonds and of the H's loss, with zero-point terms, HSE06 was 0.35 eV off on average (16% of their size). That missed our marks, but beat predicting no change between like cases. The others' mean misses were: HISS 0.36 eV (17%), r²SCAN 0.39 eV (18%). At the Si and Ge of a channel, its barriers counted from H₂ in the gas were on average 0.33 eV too low (21%), and its energies to free an H atom 0.48 eV too high (18%). Some of the measured barriers count from H₂ dissolved in the oxide, which could move that first error by 0.1 eV (6%) either way. Those are all in Si, SiGe, SiC or SiO₂, and no other material's, passivant's or step's energy was checked. r²SCAN's anharmonic X–H stretches were on average 2.6% from 12 measured ones, some of them on free surfaces. That failed our check, as it did no better between like cases than predicting no change. Against 10 measured levels of dangling bonds at Si and SiC under SiO₂, HSE06 was 0.58 eV off on average (28% of the gap). That failed our check, as it did no better between like cases than predicting no change. On Si its +1/0 levels were on average 0.31 eV too low (28%), and its 0/−1 levels 0.13 eV too high (12%). On SiC those of a C adatom over a second-layer C, which may not be the measured centre, were 2.01 eV too high (62%). Against 46 measured levels of main-group defects in bulk crystals, placed in the middle of such stacks' channels, HSE06 gave a value for 43, and was 0.13 eV off on average (7% of the gap). That missed our marks, but beat predicting no change between like cases. Against 24 measured levels of transition metals placed likewise, HSE06 was 0.18 eV off on average (13% of the gap). That passed our check. Against 9 measured levels in insulators, which are less surely assigned, HSE06 gave a value for 7, and was 0.54 eV off on average (8% of the insulator's calculated gap), mostly too low. That missed our marks, but beat predicting no change between like cases. Against 36 measured valence offsets at insulators, HSE06 was 0.73 eV off on average (36% of their size), mostly too low. That missed our marks, but beat predicting no change between like cases. HSE06's isotropic hyperfine couplings were a median of 22% from 9 measured ones. That missed our marks, but beat predicting no change between like cases."}, {"for": ["50%: a vacancy of O, with amorphous InGaZnO₄"], "about": "Plane-wave PAW DFT, with waves that fade out about a cutoff of 510 eV and end at 561, the one k-point (¼, ¼, ¼) and 0.01 eV of Gaussian smearing. The meta-GGA r²SCAN and the screened hybrid HSE06 each relaxed all the atoms, at a fixed lattice. The learned potential PET-MAD proposed the forms. Each defect is in its lowest held charge, and a group such as OH is whole unless a note says otherwise. A layer's band edges are calculated apart, in the same functional on a k-mesh, and lined up by the potential at its inner atoms. They are the bulk material's, and lack a thin layer's confinement, though a monolayer's are those of the lone sheet. A crystal's have r²SCAN's shift from spin–orbit coupling, which nothing else has, and a glass's lie in the tails of its bands. Against 10 measured activation energies of H₂'s reaction with dangling bonds and of the H's loss, with zero-point terms, HSE06 was 0.35 eV off on average (16% of their size). That missed our marks, but beat predicting no change between like cases. The others' mean misses were: HISS 0.36 eV (17%), r²SCAN 0.39 eV (18%). At the Si and Ge of a channel, its barriers counted from H₂ in the gas were on average 0.33 eV too low (21%), and its energies to free an H atom 0.48 eV too high (18%). Some of the measured barriers count from H₂ dissolved in the oxide, which could move that first error by 0.1 eV (6%) either way. Those are all in Si, SiGe, SiC or SiO₂, and no other material's, passivant's or step's energy was checked. r²SCAN's anharmonic X–H stretches were on average 2.6% from 12 measured ones, some of them on free surfaces. That failed our check, as it did no better between like cases than predicting no change. Against 10 measured levels of dangling bonds at Si and SiC under SiO₂, HSE06 was 0.58 eV off on average (28% of the gap). That failed our check, as it did no better between like cases than predicting no change. On Si its +1/0 levels were on average 0.31 eV too low (28%), and its 0/−1 levels 0.13 eV too high (12%). On SiC those of a C adatom over a second-layer C, which may not be the measured centre, were 2.01 eV too high (62%). Against 46 measured levels of main-group defects in bulk crystals, placed in the middle of such stacks' channels, HSE06 gave a value for 43, and was 0.13 eV off on average (7% of the gap). That missed our marks, but beat predicting no change between like cases. Against 24 measured levels of transition metals placed likewise, HSE06 was 0.18 eV off on average (13% of the gap). That passed our check. Against 9 measured levels in insulators, which are less surely assigned, HSE06 gave a value for 7, and was 0.54 eV off on average (8% of the insulator's calculated gap), mostly too low. That missed our marks, but beat predicting no change between like cases. Against 36 measured valence offsets at insulators, HSE06 was 0.73 eV off on average (36% of their size), mostly too low. That missed our marks, but beat predicting no change between like cases. HSE06's isotropic hyperfine couplings were a median of 22% from 9 measured ones. That missed our marks, but beat predicting no change between like cases. For amorphous Al₂O₃ on amorphous InGaZnO₄, the HSE06 barrier for holes from amorphous InGaZnO₄ into amorphous Al₂O₃, as a mean over its interfaces, is 1.21 eV (127%) under one laboratory's measurement, and has the opposite sign, so which side's band edge is the higher is probably wrong here."}], "members": [{"member": "25%: a vacancy of O, with amorphous InGa₃Zn₂O₈", "note": "In HSE06 these two charges are never the lowest together. In HSE06's charge +6 the passivant has left the vacancy's neighbours, and bonds only to O112, O62 and O106. That charge's energies and levels are those of the open vacancy with the passivant beside it. In HSE06's charge +5 the passivant has left the vacancy's neighbours, and bonds only to O112 and O62. That charge's energies and levels are those of the open vacancy with the passivant beside it. In HSE06's charge +3 and +2 the passivated vacancy has moved or spread, by the test that the bare one has. Such a charge's energies and levels include that rearrangement. With the passivant: In HSE06 these atoms have left their sites in the clean stack, by up to 2.6 Å: in charge +6, +5 and +1, Al179; in charge +4, S271 and Al179; in charge +3 and +2, S271, O112 and Al179. The energies and levels of such a charge include that rearrangement. With the passivant: In HSE06's charge +6, +5, +4, +3 and +2 the stack has rebonded well beyond the defect, and an atom over 5 Å away has moved by over 1 Å. Its energy and levels include that rearrangement. With the passivant: In HSE06 the far atoms' potential fits the model of charge +6, +5 and +3 poorly, so its correction is less sure.", "HSE06": 0.73, "HISS": 1.09, "r²SCAN": -0.33}, {"member": "50%: a vacancy of O, with amorphous InGaZnO₄", "note": "In HSE06 these two charges are never the lowest together. In HSE06's charge +6 the passivant has left the vacancy's neighbours, and bonds only to O130, O117 and O112. That charge's energies and levels are those of the open vacancy with the passivant beside it. In HSE06's charge +4 the passivant has left the vacancy's neighbours, and bonds only to O130 and O112. That charge's energies and levels are those of the open vacancy with the passivant beside it. With the passivant: In HSE06 these atoms have left their sites in the clean stack, by up to 2.3 Å: in charge +6, O117, O130 and Al149; in charge +5, S271, O130 and Al149; in charge +4, +3, +2 and +1, Al149. The energies and levels of such a charge include that rearrangement. With the passivant: In charge +3 the atoms ended in different forms in HSE06 and r²SCAN, so part of their difference is one of structure. With the passivant: In HSE06's charge +6 the stack has rebonded well beyond the defect, and an atom over 5 Å away has moved by over 1 Å. Its energy and levels include that rearrangement. With the passivant: In HSE06 the far atoms' potential fits the model of charge +6 poorly, so its correction is less sure.", "HSE06": 2.41, "HISS": 2.97, "r²SCAN": 1.32}, {"member": "75%: a vacancy of O, with amorphous In₃GaZn₂O₈", "note": "In HSE06 these two charges are never the lowest together. In HSE06's charge +6 the passivant has left the vacancy's neighbours, and bonds only to O84, O112 and O130. That charge's energies and levels are those of the open vacancy with the passivant beside it. In HSE06's charge +5 the passivant has left the vacancy's neighbours, and bonds only to O84 and O112. That charge's energies and levels are those of the open vacancy with the passivant beside it. In HSE06's charge +4 the passivant has left the vacancy's neighbours, and bonds only to O84 and O112. That charge's energies and levels are those of the open vacancy with the passivant beside it. With the passivant: In HSE06 these atoms have left their sites in the clean stack, by up to 1.5 Å: in charge +5, Zn59. The energies and levels of such a charge include that rearrangement. ", "HSE06": 2.3, "HISS": 2.92}]}, {"quantity": "the level +3/+2 with the passivant, in eV over the valence edge of the material that each member names", "methods_and_checks": [{"for": ["25%: a vacancy of O, with amorphous InGa₃Zn₂O₈", "75%: a vacancy of O, with amorphous In₃GaZn₂O₈"], "about": "Plane-wave PAW DFT, with waves that fade out about a cutoff of 510 eV and end at 561, the one k-point (¼, ¼, ¼) and 0.01 eV of Gaussian smearing. The meta-GGA r²SCAN and the screened hybrid HSE06 each relaxed all the atoms, at a fixed lattice. The learned potential PET-MAD proposed the forms. Each defect is in its lowest held charge, and a group such as OH is whole unless a note says otherwise. A layer's band edges are calculated apart, in the same functional on a k-mesh, and lined up by the potential at its inner atoms. They are the bulk material's, and lack a thin layer's confinement, though a monolayer's are those of the lone sheet. A crystal's have r²SCAN's shift from spin–orbit coupling, which nothing else has, and a glass's lie in the tails of its bands. Against 10 measured activation energies of H₂'s reaction with dangling bonds and of the H's loss, with zero-point terms, HSE06 was 0.35 eV off on average (16% of their size). That missed our marks, but beat predicting no change between like cases. The others' mean misses were: HISS 0.36 eV (17%), r²SCAN 0.39 eV (18%). At the Si and Ge of a channel, its barriers counted from H₂ in the gas were on average 0.33 eV too low (21%), and its energies to free an H atom 0.48 eV too high (18%). Some of the measured barriers count from H₂ dissolved in the oxide, which could move that first error by 0.1 eV (6%) either way. Those are all in Si, SiGe, SiC or SiO₂, and no other material's, passivant's or step's energy was checked. r²SCAN's anharmonic X–H stretches were on average 2.6% from 12 measured ones, some of them on free surfaces. That failed our check, as it did no better between like cases than predicting no change. Against 10 measured levels of dangling bonds at Si and SiC under SiO₂, HSE06 was 0.58 eV off on average (28% of the gap). That failed our check, as it did no better between like cases than predicting no change. On Si its +1/0 levels were on average 0.31 eV too low (28%), and its 0/−1 levels 0.13 eV too high (12%). On SiC those of a C adatom over a second-layer C, which may not be the measured centre, were 2.01 eV too high (62%). Against 46 measured levels of main-group defects in bulk crystals, placed in the middle of such stacks' channels, HSE06 gave a value for 43, and was 0.13 eV off on average (7% of the gap). That missed our marks, but beat predicting no change between like cases. Against 24 measured levels of transition metals placed likewise, HSE06 was 0.18 eV off on average (13% of the gap). That passed our check. Against 9 measured levels in insulators, which are less surely assigned, HSE06 gave a value for 7, and was 0.54 eV off on average (8% of the insulator's calculated gap), mostly too low. That missed our marks, but beat predicting no change between like cases. Against 36 measured valence offsets at insulators, HSE06 was 0.73 eV off on average (36% of their size), mostly too low. That missed our marks, but beat predicting no change between like cases. HSE06's isotropic hyperfine couplings were a median of 22% from 9 measured ones. That missed our marks, but beat predicting no change between like cases."}, {"for": ["50%: a vacancy of O, with amorphous InGaZnO₄"], "about": "Plane-wave PAW DFT, with waves that fade out about a cutoff of 510 eV and end at 561, the one k-point (¼, ¼, ¼) and 0.01 eV of Gaussian smearing. The meta-GGA r²SCAN and the screened hybrid HSE06 each relaxed all the atoms, at a fixed lattice. The learned potential PET-MAD proposed the forms. Each defect is in its lowest held charge, and a group such as OH is whole unless a note says otherwise. A layer's band edges are calculated apart, in the same functional on a k-mesh, and lined up by the potential at its inner atoms. They are the bulk material's, and lack a thin layer's confinement, though a monolayer's are those of the lone sheet. A crystal's have r²SCAN's shift from spin–orbit coupling, which nothing else has, and a glass's lie in the tails of its bands. Against 10 measured activation energies of H₂'s reaction with dangling bonds and of the H's loss, with zero-point terms, HSE06 was 0.35 eV off on average (16% of their size). That missed our marks, but beat predicting no change between like cases. The others' mean misses were: HISS 0.36 eV (17%), r²SCAN 0.39 eV (18%). At the Si and Ge of a channel, its barriers counted from H₂ in the gas were on average 0.33 eV too low (21%), and its energies to free an H atom 0.48 eV too high (18%). Some of the measured barriers count from H₂ dissolved in the oxide, which could move that first error by 0.1 eV (6%) either way. Those are all in Si, SiGe, SiC or SiO₂, and no other material's, passivant's or step's energy was checked. r²SCAN's anharmonic X–H stretches were on average 2.6% from 12 measured ones, some of them on free surfaces. That failed our check, as it did no better between like cases than predicting no change. Against 10 measured levels of dangling bonds at Si and SiC under SiO₂, HSE06 was 0.58 eV off on average (28% of the gap). That failed our check, as it did no better between like cases than predicting no change. On Si its +1/0 levels were on average 0.31 eV too low (28%), and its 0/−1 levels 0.13 eV too high (12%). On SiC those of a C adatom over a second-layer C, which may not be the measured centre, were 2.01 eV too high (62%). Against 46 measured levels of main-group defects in bulk crystals, placed in the middle of such stacks' channels, HSE06 gave a value for 43, and was 0.13 eV off on average (7% of the gap). That missed our marks, but beat predicting no change between like cases. Against 24 measured levels of transition metals placed likewise, HSE06 was 0.18 eV off on average (13% of the gap). That passed our check. Against 9 measured levels in insulators, which are less surely assigned, HSE06 gave a value for 7, and was 0.54 eV off on average (8% of the insulator's calculated gap), mostly too low. That missed our marks, but beat predicting no change between like cases. Against 36 measured valence offsets at insulators, HSE06 was 0.73 eV off on average (36% of their size), mostly too low. That missed our marks, but beat predicting no change between like cases. HSE06's isotropic hyperfine couplings were a median of 22% from 9 measured ones. That missed our marks, but beat predicting no change between like cases. For amorphous Al₂O₃ on amorphous InGaZnO₄, the HSE06 barrier for holes from amorphous InGaZnO₄ into amorphous Al₂O₃, as a mean over its interfaces, is 1.21 eV (127%) under one laboratory's measurement, and has the opposite sign, so which side's band edge is the higher is probably wrong here."}], "members": [{"member": "25%: a vacancy of O, with amorphous InGa₃Zn₂O₈", "note": "In HSE06 these two charges are never the lowest together. In HSE06's charge +6 the passivant has left the vacancy's neighbours, and bonds only to O112, O62 and O106. That charge's energies and levels are those of the open vacancy with the passivant beside it. In HSE06's charge +5 the passivant has left the vacancy's neighbours, and bonds only to O112 and O62. That charge's energies and levels are those of the open vacancy with the passivant beside it. In HSE06's charge +3 and +2 the passivated vacancy has moved or spread, by the test that the bare one has. Such a charge's energies and levels include that rearrangement. With the passivant: In HSE06 these atoms have left their sites in the clean stack, by up to 2.6 Å: in charge +6, +5 and +1, Al179; in charge +4, S271 and Al179; in charge +3 and +2, S271, O112 and Al179. The energies and levels of such a charge include that rearrangement. With the passivant: In HSE06's charge +6, +5, +4, +3 and +2 the stack has rebonded well beyond the defect, and an atom over 5 Å away has moved by over 1 Å. Its energy and levels include that rearrangement. With the passivant: In HSE06 the far atoms' potential fits the model of charge +6, +5 and +3 poorly, so its correction is less sure.", "HSE06": 0.94, "HISS": 1.45, "TASK": -0.04}, {"member": "50%: a vacancy of O, with amorphous InGaZnO₄", "note": "In HSE06 these two charges are never the lowest together. In HSE06's charge +6 the passivant has left the vacancy's neighbours, and bonds only to O130, O117 and O112. That charge's energies and levels are those of the open vacancy with the passivant beside it. In HSE06's charge +4 the passivant has left the vacancy's neighbours, and bonds only to O130 and O112. That charge's energies and levels are those of the open vacancy with the passivant beside it. With the passivant: In HSE06 these atoms have left their sites in the clean stack, by up to 2.3 Å: in charge +6, O117, O130 and Al149; in charge +5, S271, O130 and Al149; in charge +4, +3, +2 and +1, Al149. The energies and levels of such a charge include that rearrangement. With the passivant: In charge +3 the atoms ended in different forms in HSE06 and r²SCAN, so part of their difference is one of structure. With the passivant: In HSE06's charge +6 the stack has rebonded well beyond the defect, and an atom over 5 Å away has moved by over 1 Å. Its energy and levels include that rearrangement. With the passivant: In HSE06 the far atoms' potential fits the model of charge +6 poorly, so its correction is less sure.", "HSE06": 0.86, "HISS": 1.41, "TASK": -0.14, "r²SCAN": 0.1}, {"member": "75%: a vacancy of O, with amorphous In₃GaZn₂O₈", "note": "In HSE06 these two charges are never the lowest together. In HSE06's charge +6 the passivant has left the vacancy's neighbours, and bonds only to O84, O112 and O130. That charge's energies and levels are those of the open vacancy with the passivant beside it. In HSE06's charge +5 the passivant has left the vacancy's neighbours, and bonds only to O84 and O112. That charge's energies and levels are those of the open vacancy with the passivant beside it. In HSE06's charge +4 the passivant has left the vacancy's neighbours, and bonds only to O84 and O112. That charge's energies and levels are those of the open vacancy with the passivant beside it. With the passivant: In HSE06 these atoms have left their sites in the clean stack, by up to 1.5 Å: in charge +5, Zn59. The energies and levels of such a charge include that rearrangement. ", "HSE06": 0.89, "HISS": 1.48, "TASK": -0.4, "r²SCAN": 0.0}]}, {"quantity": "the level +2/+1 with the passivant, in eV over the valence edge of the material that each member names", "methods_and_checks": [{"for": ["25%: a vacancy of O, with amorphous InGa₃Zn₂O₈", "75%: a vacancy of O, with amorphous In₃GaZn₂O₈"], "about": "Plane-wave PAW DFT, with waves that fade out about a cutoff of 510 eV and end at 561, the one k-point (¼, ¼, ¼) and 0.01 eV of Gaussian smearing. The meta-GGA r²SCAN and the screened hybrid HSE06 each relaxed all the atoms, at a fixed lattice. The learned potential PET-MAD proposed the forms. Each defect is in its lowest held charge, and a group such as OH is whole unless a note says otherwise. A layer's band edges are calculated apart, in the same functional on a k-mesh, and lined up by the potential at its inner atoms. They are the bulk material's, and lack a thin layer's confinement, though a monolayer's are those of the lone sheet. A crystal's have r²SCAN's shift from spin–orbit coupling, which nothing else has, and a glass's lie in the tails of its bands. Against 10 measured activation energies of H₂'s reaction with dangling bonds and of the H's loss, with zero-point terms, HSE06 was 0.35 eV off on average (16% of their size). That missed our marks, but beat predicting no change between like cases. The others' mean misses were: HISS 0.36 eV (17%), r²SCAN 0.39 eV (18%). At the Si and Ge of a channel, its barriers counted from H₂ in the gas were on average 0.33 eV too low (21%), and its energies to free an H atom 0.48 eV too high (18%). Some of the measured barriers count from H₂ dissolved in the oxide, which could move that first error by 0.1 eV (6%) either way. Those are all in Si, SiGe, SiC or SiO₂, and no other material's, passivant's or step's energy was checked. r²SCAN's anharmonic X–H stretches were on average 2.6% from 12 measured ones, some of them on free surfaces. That failed our check, as it did no better between like cases than predicting no change. Against 10 measured levels of dangling bonds at Si and SiC under SiO₂, HSE06 was 0.58 eV off on average (28% of the gap). That failed our check, as it did no better between like cases than predicting no change. On Si its +1/0 levels were on average 0.31 eV too low (28%), and its 0/−1 levels 0.13 eV too high (12%). On SiC those of a C adatom over a second-layer C, which may not be the measured centre, were 2.01 eV too high (62%). Against 46 measured levels of main-group defects in bulk crystals, placed in the middle of such stacks' channels, HSE06 gave a value for 43, and was 0.13 eV off on average (7% of the gap). That missed our marks, but beat predicting no change between like cases. Against 24 measured levels of transition metals placed likewise, HSE06 was 0.18 eV off on average (13% of the gap). That passed our check. Against 9 measured levels in insulators, which are less surely assigned, HSE06 gave a value for 7, and was 0.54 eV off on average (8% of the insulator's calculated gap), mostly too low. That missed our marks, but beat predicting no change between like cases. Against 36 measured valence offsets at insulators, HSE06 was 0.73 eV off on average (36% of their size), mostly too low. That missed our marks, but beat predicting no change between like cases. HSE06's isotropic hyperfine couplings were a median of 22% from 9 measured ones. That missed our marks, but beat predicting no change between like cases."}, {"for": ["50%: a vacancy of O, with amorphous InGaZnO₄"], "about": "Plane-wave PAW DFT, with waves that fade out about a cutoff of 510 eV and end at 561, the one k-point (¼, ¼, ¼) and 0.01 eV of Gaussian smearing. The meta-GGA r²SCAN and the screened hybrid HSE06 each relaxed all the atoms, at a fixed lattice. The learned potential PET-MAD proposed the forms. Each defect is in its lowest held charge, and a group such as OH is whole unless a note says otherwise. A layer's band edges are calculated apart, in the same functional on a k-mesh, and lined up by the potential at its inner atoms. They are the bulk material's, and lack a thin layer's confinement, though a monolayer's are those of the lone sheet. A crystal's have r²SCAN's shift from spin–orbit coupling, which nothing else has, and a glass's lie in the tails of its bands. Against 10 measured activation energies of H₂'s reaction with dangling bonds and of the H's loss, with zero-point terms, HSE06 was 0.35 eV off on average (16% of their size). That missed our marks, but beat predicting no change between like cases. The others' mean misses were: HISS 0.36 eV (17%), r²SCAN 0.39 eV (18%). At the Si and Ge of a channel, its barriers counted from H₂ in the gas were on average 0.33 eV too low (21%), and its energies to free an H atom 0.48 eV too high (18%). Some of the measured barriers count from H₂ dissolved in the oxide, which could move that first error by 0.1 eV (6%) either way. Those are all in Si, SiGe, SiC or SiO₂, and no other material's, passivant's or step's energy was checked. r²SCAN's anharmonic X–H stretches were on average 2.6% from 12 measured ones, some of them on free surfaces. That failed our check, as it did no better between like cases than predicting no change. Against 10 measured levels of dangling bonds at Si and SiC under SiO₂, HSE06 was 0.58 eV off on average (28% of the gap). That failed our check, as it did no better between like cases than predicting no change. On Si its +1/0 levels were on average 0.31 eV too low (28%), and its 0/−1 levels 0.13 eV too high (12%). On SiC those of a C adatom over a second-layer C, which may not be the measured centre, were 2.01 eV too high (62%). Against 46 measured levels of main-group defects in bulk crystals, placed in the middle of such stacks' channels, HSE06 gave a value for 43, and was 0.13 eV off on average (7% of the gap). That missed our marks, but beat predicting no change between like cases. Against 24 measured levels of transition metals placed likewise, HSE06 was 0.18 eV off on average (13% of the gap). That passed our check. Against 9 measured levels in insulators, which are less surely assigned, HSE06 gave a value for 7, and was 0.54 eV off on average (8% of the insulator's calculated gap), mostly too low. That missed our marks, but beat predicting no change between like cases. Against 36 measured valence offsets at insulators, HSE06 was 0.73 eV off on average (36% of their size), mostly too low. That missed our marks, but beat predicting no change between like cases. HSE06's isotropic hyperfine couplings were a median of 22% from 9 measured ones. That missed our marks, but beat predicting no change between like cases. For amorphous Al₂O₃ on amorphous InGaZnO₄, the HSE06 barrier for holes from amorphous InGaZnO₄ into amorphous Al₂O₃, as a mean over its interfaces, is 1.21 eV (127%) under one laboratory's measurement, and has the opposite sign, so which side's band edge is the higher is probably wrong here."}], "members": [{"member": "25%: a vacancy of O, with amorphous InGa₃Zn₂O₈", "note": "In HSE06 these two charges are never the lowest together. In HSE06's charge +6 the passivant has left the vacancy's neighbours, and bonds only to O112, O62 and O106. That charge's energies and levels are those of the open vacancy with the passivant beside it. In HSE06's charge +5 the passivant has left the vacancy's neighbours, and bonds only to O112 and O62. That charge's energies and levels are those of the open vacancy with the passivant beside it. In HSE06's charge +3 and +2 the passivated vacancy has moved or spread, by the test that the bare one has. Such a charge's energies and levels include that rearrangement. With the passivant: In HSE06 these atoms have left their sites in the clean stack, by up to 2.6 Å: in charge +6, +5 and +1, Al179; in charge +4, S271 and Al179; in charge +3 and +2, S271, O112 and Al179. The energies and levels of such a charge include that rearrangement. With the passivant: In HSE06's charge +6, +5, +4, +3 and +2 the stack has rebonded well beyond the defect, and an atom over 5 Å away has moved by over 1 Å. Its energy and levels include that rearrangement. With the passivant: In HSE06 the far atoms' potential fits the model of charge +6, +5 and +3 poorly, so its correction is less sure.", "HSE06": 4.25, "HISS": 5.02, "TASK": 2.5, "r²SCAN": 2.99}, {"member": "50%: a vacancy of O, with amorphous InGaZnO₄", "note": "In HSE06 these two charges are never the lowest together. In HSE06's charge +6 the passivant has left the vacancy's neighbours, and bonds only to O130, O117 and O112. That charge's energies and levels are those of the open vacancy with the passivant beside it. In HSE06's charge +4 the passivant has left the vacancy's neighbours, and bonds only to O130 and O112. That charge's energies and levels are those of the open vacancy with the passivant beside it. With the passivant: In HSE06 these atoms have left their sites in the clean stack, by up to 2.3 Å: in charge +6, O117, O130 and Al149; in charge +5, S271, O130 and Al149; in charge +4, +3, +2 and +1, Al149. The energies and levels of such a charge include that rearrangement. With the passivant: In charge +3 the atoms ended in different forms in HSE06 and r²SCAN, so part of their difference is one of structure. With the passivant: In HSE06's charge +6 the stack has rebonded well beyond the defect, and an atom over 5 Å away has moved by over 1 Å. Its energy and levels include that rearrangement. With the passivant: In HSE06 the far atoms' potential fits the model of charge +6 poorly, so its correction is less sure.", "HSE06": 2.52, "HISS": 3.12, "TASK": 1.34, "r²SCAN": 1.43}, {"member": "75%: a vacancy of O, with amorphous In₃GaZn₂O₈", "note": "In HSE06 these two charges are never the lowest together. In HSE06's charge +6 the passivant has left the vacancy's neighbours, and bonds only to O84, O112 and O130. That charge's energies and levels are those of the open vacancy with the passivant beside it. In HSE06's charge +5 the passivant has left the vacancy's neighbours, and bonds only to O84 and O112. That charge's energies and levels are those of the open vacancy with the passivant beside it. In HSE06's charge +4 the passivant has left the vacancy's neighbours, and bonds only to O84 and O112. That charge's energies and levels are those of the open vacancy with the passivant beside it. With the passivant: In HSE06 these atoms have left their sites in the clean stack, by up to 1.5 Å: in charge +5, Zn59. The energies and levels of such a charge include that rearrangement. ", "HSE06": 2.15, "HISS": 2.62, "TASK": 1.06, "r²SCAN": 1.09}], "agreement": {"margin": 0.05, "HISS against HSE06": {"on_each_member's_sign": {"agree": 3, "disagree": 0}, "on_each_pair's_order": {"agree": 3, "disagree": 0}, "mean_difference": 0.613, "mean_absolute_difference_as_percent_of_the_mean_size": 20.6, "mean_absolute_difference_in_changes_between_members_as_percent_of_their_mean_size": 14.3}, "TASK against HSE06": {"on_each_member's_sign": {"agree": 3, "disagree": 0}, "on_each_pair's_order": {"agree": 3, "disagree": 0}, "mean_difference": -1.34, "mean_absolute_difference_as_percent_of_the_mean_size": 45.1, "mean_absolute_difference_in_changes_between_members_as_percent_of_their_mean_size": 31.4}, "r²SCAN against HSE06": {"on_each_member's_sign": {"agree": 3, "disagree": 0}, "on_each_pair's_order": {"agree": 3, "disagree": 0}, "mean_difference": -1.14, "mean_absolute_difference_as_percent_of_the_mean_size": 38.2, "mean_absolute_difference_in_changes_between_members_as_percent_of_their_mean_size": 9.5}}}, {"quantity": "the level +2/0 with the passivant, in eV over the valence edge of the material that each member names", "methods_and_checks": [{"for": ["25%: a vacancy of O, with amorphous InGa₃Zn₂O₈", "75%: a vacancy of O, with amorphous In₃GaZn₂O₈"], "about": "Plane-wave PAW DFT, with waves that fade out about a cutoff of 510 eV and end at 561, the one k-point (¼, ¼, ¼) and 0.01 eV of Gaussian smearing. The meta-GGA r²SCAN and the screened hybrid HSE06 each relaxed all the atoms, at a fixed lattice. The learned potential PET-MAD proposed the forms. Each defect is in its lowest held charge, and a group such as OH is whole unless a note says otherwise. A layer's band edges are calculated apart, in the same functional on a k-mesh, and lined up by the potential at its inner atoms. They are the bulk material's, and lack a thin layer's confinement, though a monolayer's are those of the lone sheet. A crystal's have r²SCAN's shift from spin–orbit coupling, which nothing else has, and a glass's lie in the tails of its bands. Against 10 measured activation energies of H₂'s reaction with dangling bonds and of the H's loss, with zero-point terms, HSE06 was 0.35 eV off on average (16% of their size). That missed our marks, but beat predicting no change between like cases. The others' mean misses were: HISS 0.36 eV (17%), r²SCAN 0.39 eV (18%). At the Si and Ge of a channel, its barriers counted from H₂ in the gas were on average 0.33 eV too low (21%), and its energies to free an H atom 0.48 eV too high (18%). Some of the measured barriers count from H₂ dissolved in the oxide, which could move that first error by 0.1 eV (6%) either way. Those are all in Si, SiGe, SiC or SiO₂, and no other material's, passivant's or step's energy was checked. r²SCAN's anharmonic X–H stretches were on average 2.6% from 12 measured ones, some of them on free surfaces. That failed our check, as it did no better between like cases than predicting no change. Against 10 measured levels of dangling bonds at Si and SiC under SiO₂, HSE06 was 0.58 eV off on average (28% of the gap). That failed our check, as it did no better between like cases than predicting no change. On Si its +1/0 levels were on average 0.31 eV too low (28%), and its 0/−1 levels 0.13 eV too high (12%). On SiC those of a C adatom over a second-layer C, which may not be the measured centre, were 2.01 eV too high (62%). Against 46 measured levels of main-group defects in bulk crystals, placed in the middle of such stacks' channels, HSE06 gave a value for 43, and was 0.13 eV off on average (7% of the gap). That missed our marks, but beat predicting no change between like cases. Against 24 measured levels of transition metals placed likewise, HSE06 was 0.18 eV off on average (13% of the gap). That passed our check. Against 9 measured levels in insulators, which are less surely assigned, HSE06 gave a value for 7, and was 0.54 eV off on average (8% of the insulator's calculated gap), mostly too low. That missed our marks, but beat predicting no change between like cases. Against 36 measured valence offsets at insulators, HSE06 was 0.73 eV off on average (36% of their size), mostly too low. That missed our marks, but beat predicting no change between like cases. HSE06's isotropic hyperfine couplings were a median of 22% from 9 measured ones. That missed our marks, but beat predicting no change between like cases."}, {"for": ["50%: a vacancy of O, with amorphous InGaZnO₄"], "about": "Plane-wave PAW DFT, with waves that fade out about a cutoff of 510 eV and end at 561, the one k-point (¼, ¼, ¼) and 0.01 eV of Gaussian smearing. The meta-GGA r²SCAN and the screened hybrid HSE06 each relaxed all the atoms, at a fixed lattice. The learned potential PET-MAD proposed the forms. Each defect is in its lowest held charge, and a group such as OH is whole unless a note says otherwise. A layer's band edges are calculated apart, in the same functional on a k-mesh, and lined up by the potential at its inner atoms. They are the bulk material's, and lack a thin layer's confinement, though a monolayer's are those of the lone sheet. A crystal's have r²SCAN's shift from spin–orbit coupling, which nothing else has, and a glass's lie in the tails of its bands. Against 10 measured activation energies of H₂'s reaction with dangling bonds and of the H's loss, with zero-point terms, HSE06 was 0.35 eV off on average (16% of their size). That missed our marks, but beat predicting no change between like cases. The others' mean misses were: HISS 0.36 eV (17%), r²SCAN 0.39 eV (18%). At the Si and Ge of a channel, its barriers counted from H₂ in the gas were on average 0.33 eV too low (21%), and its energies to free an H atom 0.48 eV too high (18%). Some of the measured barriers count from H₂ dissolved in the oxide, which could move that first error by 0.1 eV (6%) either way. Those are all in Si, SiGe, SiC or SiO₂, and no other material's, passivant's or step's energy was checked. r²SCAN's anharmonic X–H stretches were on average 2.6% from 12 measured ones, some of them on free surfaces. That failed our check, as it did no better between like cases than predicting no change. Against 10 measured levels of dangling bonds at Si and SiC under SiO₂, HSE06 was 0.58 eV off on average (28% of the gap). That failed our check, as it did no better between like cases than predicting no change. On Si its +1/0 levels were on average 0.31 eV too low (28%), and its 0/−1 levels 0.13 eV too high (12%). On SiC those of a C adatom over a second-layer C, which may not be the measured centre, were 2.01 eV too high (62%). Against 46 measured levels of main-group defects in bulk crystals, placed in the middle of such stacks' channels, HSE06 gave a value for 43, and was 0.13 eV off on average (7% of the gap). That missed our marks, but beat predicting no change between like cases. Against 24 measured levels of transition metals placed likewise, HSE06 was 0.18 eV off on average (13% of the gap). That passed our check. Against 9 measured levels in insulators, which are less surely assigned, HSE06 gave a value for 7, and was 0.54 eV off on average (8% of the insulator's calculated gap), mostly too low. That missed our marks, but beat predicting no change between like cases. Against 36 measured valence offsets at insulators, HSE06 was 0.73 eV off on average (36% of their size), mostly too low. That missed our marks, but beat predicting no change between like cases. HSE06's isotropic hyperfine couplings were a median of 22% from 9 measured ones. That missed our marks, but beat predicting no change between like cases. For amorphous Al₂O₃ on amorphous InGaZnO₄, the HSE06 barrier for holes from amorphous InGaZnO₄ into amorphous Al₂O₃, as a mean over its interfaces, is 1.21 eV (127%) under one laboratory's measurement, and has the opposite sign, so which side's band edge is the higher is probably wrong here."}], "members": [{"member": "25%: a vacancy of O, with amorphous InGa₃Zn₂O₈", "note": "In HSE06's charge +6 the passivant has left the vacancy's neighbours, and bonds only to O112, O62 and O106. That charge's energies and levels are those of the open vacancy with the passivant beside it. In HSE06's charge +5 the passivant has left the vacancy's neighbours, and bonds only to O112 and O62. That charge's energies and levels are those of the open vacancy with the passivant beside it. In HSE06's charge +3 and +2 the passivated vacancy has moved or spread, by the test that the bare one has. Such a charge's energies and levels include that rearrangement. With the passivant: In HSE06 these atoms have left their sites in the clean stack, by up to 2.6 Å: in charge +6, +5 and +1, Al179; in charge +4, S271 and Al179; in charge +3 and +2, S271, O112 and Al179. The energies and levels of such a charge include that rearrangement. With the passivant: In HSE06's charge +6, +5, +4, +3 and +2 the stack has rebonded well beyond the defect, and an atom over 5 Å away has moved by over 1 Å. Its energy and levels include that rearrangement. With the passivant: In HSE06 the far atoms' potential fits the model of charge +6, +5 and +3 poorly, so its correction is less sure.", "HSE06": 2.71, "HISS": 3.31, "TASK": 1.39, "r²SCAN": 1.69}, {"member": "50%: a vacancy of O, with amorphous InGaZnO₄", "note": "In HSE06's charge +6 the passivant has left the vacancy's neighbours, and bonds only to O130, O117 and O112. That charge's energies and levels are those of the open vacancy with the passivant beside it. In HSE06's charge +4 the passivant has left the vacancy's neighbours, and bonds only to O130 and O112. That charge's energies and levels are those of the open vacancy with the passivant beside it. With the passivant: In HSE06 these atoms have left their sites in the clean stack, by up to 2.3 Å: in charge +6, O117, O130 and Al149; in charge +5, S271, O130 and Al149; in charge +4, +3, +2 and +1, Al149. The energies and levels of such a charge include that rearrangement. With the passivant: In charge +3 the atoms ended in different forms in HSE06 and r²SCAN, so part of their difference is one of structure. With the passivant: In HSE06's charge +6 the stack has rebonded well beyond the defect, and an atom over 5 Å away has moved by over 1 Å. Its energy and levels include that rearrangement. With the passivant: In HSE06 the far atoms' potential fits the model of charge +6 poorly, so its correction is less sure.", "HSE06": 2.02, "HISS": 2.58, "TASK": 0.89, "r²SCAN": 1.09}, {"member": "75%: a vacancy of O, with amorphous In₃GaZn₂O₈", "note": "In HSE06's charge +6 the passivant has left the vacancy's neighbours, and bonds only to O84, O112 and O130. That charge's energies and levels are those of the open vacancy with the passivant beside it. In HSE06's charge +5 the passivant has left the vacancy's neighbours, and bonds only to O84 and O112. That charge's energies and levels are those of the open vacancy with the passivant beside it. In HSE06's charge +4 the passivant has left the vacancy's neighbours, and bonds only to O84 and O112. That charge's energies and levels are those of the open vacancy with the passivant beside it. With the passivant: In HSE06 these atoms have left their sites in the clean stack, by up to 1.5 Å: in charge +5, Zn59. The energies and levels of such a charge include that rearrangement. ", "HSE06": 1.74, "HISS": 2.25, "TASK": 0.68, "r²SCAN": 0.86}], "agreement": {"margin": 0.05, "HISS against HSE06": {"on_each_member's_sign": {"agree": 3, "disagree": 0}, "on_each_pair's_order": {"agree": 3, "disagree": 0}, "mean_difference": 0.557, "mean_absolute_difference_as_percent_of_the_mean_size": 25.8, "mean_absolute_difference_in_changes_between_members_as_percent_of_their_mean_size": 9.3}, "TASK against HSE06": {"on_each_member's_sign": {"agree": 3, "disagree": 0}, "on_each_pair's_order": {"agree": 3, "disagree": 0}, "mean_difference": -1.17, "mean_absolute_difference_as_percent_of_the_mean_size": 54.3, "mean_absolute_difference_in_changes_between_members_as_percent_of_their_mean_size": 26.8}, "r²SCAN against HSE06": {"on_each_member's_sign": {"agree": 3, "disagree": 0}, "on_each_pair's_order": {"agree": 3, "disagree": 0}, "mean_difference": -0.943, "mean_absolute_difference_as_percent_of_the_mean_size": 43.7, "mean_absolute_difference_in_changes_between_members_as_percent_of_their_mean_size": 14.4}}}, {"quantity": "the level +1/0 with the passivant, in eV over the valence edge of the material that each member names", "methods_and_checks": [{"for": ["25%: a vacancy of O, with amorphous InGa₃Zn₂O₈", "75%: a vacancy of O, with amorphous In₃GaZn₂O₈"], "about": "Plane-wave PAW DFT, with waves that fade out about a cutoff of 510 eV and end at 561, the one k-point (¼, ¼, ¼) and 0.01 eV of Gaussian smearing. The meta-GGA r²SCAN and the screened hybrid HSE06 each relaxed all the atoms, at a fixed lattice. The learned potential PET-MAD proposed the forms. Each defect is in its lowest held charge, and a group such as OH is whole unless a note says otherwise. A layer's band edges are calculated apart, in the same functional on a k-mesh, and lined up by the potential at its inner atoms. They are the bulk material's, and lack a thin layer's confinement, though a monolayer's are those of the lone sheet. A crystal's have r²SCAN's shift from spin–orbit coupling, which nothing else has, and a glass's lie in the tails of its bands. Against 10 measured activation energies of H₂'s reaction with dangling bonds and of the H's loss, with zero-point terms, HSE06 was 0.35 eV off on average (16% of their size). That missed our marks, but beat predicting no change between like cases. The others' mean misses were: HISS 0.36 eV (17%), r²SCAN 0.39 eV (18%). At the Si and Ge of a channel, its barriers counted from H₂ in the gas were on average 0.33 eV too low (21%), and its energies to free an H atom 0.48 eV too high (18%). Some of the measured barriers count from H₂ dissolved in the oxide, which could move that first error by 0.1 eV (6%) either way. Those are all in Si, SiGe, SiC or SiO₂, and no other material's, passivant's or step's energy was checked. r²SCAN's anharmonic X–H stretches were on average 2.6% from 12 measured ones, some of them on free surfaces. That failed our check, as it did no better between like cases than predicting no change. Against 10 measured levels of dangling bonds at Si and SiC under SiO₂, HSE06 was 0.58 eV off on average (28% of the gap). That failed our check, as it did no better between like cases than predicting no change. On Si its +1/0 levels were on average 0.31 eV too low (28%), and its 0/−1 levels 0.13 eV too high (12%). On SiC those of a C adatom over a second-layer C, which may not be the measured centre, were 2.01 eV too high (62%). Against 46 measured levels of main-group defects in bulk crystals, placed in the middle of such stacks' channels, HSE06 gave a value for 43, and was 0.13 eV off on average (7% of the gap). That missed our marks, but beat predicting no change between like cases. Against 24 measured levels of transition metals placed likewise, HSE06 was 0.18 eV off on average (13% of the gap). That passed our check. Against 9 measured levels in insulators, which are less surely assigned, HSE06 gave a value for 7, and was 0.54 eV off on average (8% of the insulator's calculated gap), mostly too low. That missed our marks, but beat predicting no change between like cases. Against 36 measured valence offsets at insulators, HSE06 was 0.73 eV off on average (36% of their size), mostly too low. That missed our marks, but beat predicting no change between like cases. HSE06's isotropic hyperfine couplings were a median of 22% from 9 measured ones. That missed our marks, but beat predicting no change between like cases."}, {"for": ["50%: a vacancy of O, with amorphous InGaZnO₄"], "about": "Plane-wave PAW DFT, with waves that fade out about a cutoff of 510 eV and end at 561, the one k-point (¼, ¼, ¼) and 0.01 eV of Gaussian smearing. The meta-GGA r²SCAN and the screened hybrid HSE06 each relaxed all the atoms, at a fixed lattice. The learned potential PET-MAD proposed the forms. Each defect is in its lowest held charge, and a group such as OH is whole unless a note says otherwise. A layer's band edges are calculated apart, in the same functional on a k-mesh, and lined up by the potential at its inner atoms. They are the bulk material's, and lack a thin layer's confinement, though a monolayer's are those of the lone sheet. A crystal's have r²SCAN's shift from spin–orbit coupling, which nothing else has, and a glass's lie in the tails of its bands. Against 10 measured activation energies of H₂'s reaction with dangling bonds and of the H's loss, with zero-point terms, HSE06 was 0.35 eV off on average (16% of their size). That missed our marks, but beat predicting no change between like cases. The others' mean misses were: HISS 0.36 eV (17%), r²SCAN 0.39 eV (18%). At the Si and Ge of a channel, its barriers counted from H₂ in the gas were on average 0.33 eV too low (21%), and its energies to free an H atom 0.48 eV too high (18%). Some of the measured barriers count from H₂ dissolved in the oxide, which could move that first error by 0.1 eV (6%) either way. Those are all in Si, SiGe, SiC or SiO₂, and no other material's, passivant's or step's energy was checked. r²SCAN's anharmonic X–H stretches were on average 2.6% from 12 measured ones, some of them on free surfaces. That failed our check, as it did no better between like cases than predicting no change. Against 10 measured levels of dangling bonds at Si and SiC under SiO₂, HSE06 was 0.58 eV off on average (28% of the gap). That failed our check, as it did no better between like cases than predicting no change. On Si its +1/0 levels were on average 0.31 eV too low (28%), and its 0/−1 levels 0.13 eV too high (12%). On SiC those of a C adatom over a second-layer C, which may not be the measured centre, were 2.01 eV too high (62%). Against 46 measured levels of main-group defects in bulk crystals, placed in the middle of such stacks' channels, HSE06 gave a value for 43, and was 0.13 eV off on average (7% of the gap). That missed our marks, but beat predicting no change between like cases. Against 24 measured levels of transition metals placed likewise, HSE06 was 0.18 eV off on average (13% of the gap). That passed our check. Against 9 measured levels in insulators, which are less surely assigned, HSE06 gave a value for 7, and was 0.54 eV off on average (8% of the insulator's calculated gap), mostly too low. That missed our marks, but beat predicting no change between like cases. Against 36 measured valence offsets at insulators, HSE06 was 0.73 eV off on average (36% of their size), mostly too low. That missed our marks, but beat predicting no change between like cases. HSE06's isotropic hyperfine couplings were a median of 22% from 9 measured ones. That missed our marks, but beat predicting no change between like cases. For amorphous Al₂O₃ on amorphous InGaZnO₄, the HSE06 barrier for holes from amorphous InGaZnO₄ into amorphous Al₂O₃, as a mean over its interfaces, is 1.21 eV (127%) under one laboratory's measurement, and has the opposite sign, so which side's band edge is the higher is probably wrong here."}], "members": [{"member": "25%: a vacancy of O, with amorphous InGa₃Zn₂O₈", "note": "In HSE06 these two charges are never the lowest together. In HSE06's charge +6 the passivant has left the vacancy's neighbours, and bonds only to O112, O62 and O106. That charge's energies and levels are those of the open vacancy with the passivant beside it. In HSE06's charge +5 the passivant has left the vacancy's neighbours, and bonds only to O112 and O62. That charge's energies and levels are those of the open vacancy with the passivant beside it. In HSE06's charge +3 and +2 the passivated vacancy has moved or spread, by the test that the bare one has. Such a charge's energies and levels include that rearrangement. With the passivant: In HSE06 these atoms have left their sites in the clean stack, by up to 2.6 Å: in charge +6, +5 and +1, Al179; in charge +4, S271 and Al179; in charge +3 and +2, S271, O112 and Al179. The energies and levels of such a charge include that rearrangement. With the passivant: In HSE06's charge +6, +5, +4, +3 and +2 the stack has rebonded well beyond the defect, and an atom over 5 Å away has moved by over 1 Å. Its energy and levels include that rearrangement. With the passivant: In HSE06 the far atoms' potential fits the model of charge +6, +5 and +3 poorly, so its correction is less sure.", "HSE06": 1.17, "HISS": 1.59, "r²SCAN": 0.39}, {"member": "50%: a vacancy of O, with amorphous InGaZnO₄", "note": "In HSE06 these two charges are never the lowest together. In HSE06's charge +6 the passivant has left the vacancy's neighbours, and bonds only to O130, O117 and O112. That charge's energies and levels are those of the open vacancy with the passivant beside it. In HSE06's charge +4 the passivant has left the vacancy's neighbours, and bonds only to O130 and O112. That charge's energies and levels are those of the open vacancy with the passivant beside it. With the passivant: In HSE06 these atoms have left their sites in the clean stack, by up to 2.3 Å: in charge +6, O117, O130 and Al149; in charge +5, S271, O130 and Al149; in charge +4, +3, +2 and +1, Al149. The energies and levels of such a charge include that rearrangement. With the passivant: In charge +3 the atoms ended in different forms in HSE06 and r²SCAN, so part of their difference is one of structure. With the passivant: In HSE06's charge +6 the stack has rebonded well beyond the defect, and an atom over 5 Å away has moved by over 1 Å. Its energy and levels include that rearrangement. With the passivant: In HSE06 the far atoms' potential fits the model of charge +6 poorly, so its correction is less sure.", "HSE06": 1.52, "HISS": 2.04, "TASK": 0.44, "r²SCAN": 0.76}, {"member": "75%: a vacancy of O, with amorphous In₃GaZn₂O₈", "note": "In HSE06 these two charges are never the lowest together. In HSE06's charge +6 the passivant has left the vacancy's neighbours, and bonds only to O84, O112 and O130. That charge's energies and levels are those of the open vacancy with the passivant beside it. In HSE06's charge +5 the passivant has left the vacancy's neighbours, and bonds only to O84 and O112. That charge's energies and levels are those of the open vacancy with the passivant beside it. In HSE06's charge +4 the passivant has left the vacancy's neighbours, and bonds only to O84 and O112. That charge's energies and levels are those of the open vacancy with the passivant beside it. With the passivant: In HSE06 these atoms have left their sites in the clean stack, by up to 1.5 Å: in charge +5, Zn59. The energies and levels of such a charge include that rearrangement. ", "HSE06": 1.33, "HISS": 1.87, "TASK": 0.31, "r²SCAN": 0.63}]}, {"quantity": "the level +6/+4 with the passivant, in eV over the valence edge of the material that each member names", "methods_and_checks": [{"for": ["50%: a vacancy of O, with amorphous InGaZnO₄"], "about": "Plane-wave PAW DFT, with waves that fade out about a cutoff of 510 eV and end at 561, the one k-point (¼, ¼, ¼) and 0.01 eV of Gaussian smearing. The meta-GGA r²SCAN and the screened hybrid HSE06 each relaxed all the atoms, at a fixed lattice. The learned potential PET-MAD proposed the forms. Each defect is in its lowest held charge, and a group such as OH is whole unless a note says otherwise. A layer's band edges are calculated apart, in the same functional on a k-mesh, and lined up by the potential at its inner atoms. They are the bulk material's, and lack a thin layer's confinement, though a monolayer's are those of the lone sheet. A crystal's have r²SCAN's shift from spin–orbit coupling, which nothing else has, and a glass's lie in the tails of its bands. Against 10 measured activation energies of H₂'s reaction with dangling bonds and of the H's loss, with zero-point terms, HSE06 was 0.35 eV off on average (16% of their size). That missed our marks, but beat predicting no change between like cases. The others' mean misses were: HISS 0.36 eV (17%), r²SCAN 0.39 eV (18%). At the Si and Ge of a channel, its barriers counted from H₂ in the gas were on average 0.33 eV too low (21%), and its energies to free an H atom 0.48 eV too high (18%). Some of the measured barriers count from H₂ dissolved in the oxide, which could move that first error by 0.1 eV (6%) either way. Those are all in Si, SiGe, SiC or SiO₂, and no other material's, passivant's or step's energy was checked. r²SCAN's anharmonic X–H stretches were on average 2.6% from 12 measured ones, some of them on free surfaces. That failed our check, as it did no better between like cases than predicting no change. Against 10 measured levels of dangling bonds at Si and SiC under SiO₂, HSE06 was 0.58 eV off on average (28% of the gap). That failed our check, as it did no better between like cases than predicting no change. On Si its +1/0 levels were on average 0.31 eV too low (28%), and its 0/−1 levels 0.13 eV too high (12%). On SiC those of a C adatom over a second-layer C, which may not be the measured centre, were 2.01 eV too high (62%). Against 46 measured levels of main-group defects in bulk crystals, placed in the middle of such stacks' channels, HSE06 gave a value for 43, and was 0.13 eV off on average (7% of the gap). That missed our marks, but beat predicting no change between like cases. Against 24 measured levels of transition metals placed likewise, HSE06 was 0.18 eV off on average (13% of the gap). That passed our check. Against 9 measured levels in insulators, which are less surely assigned, HSE06 gave a value for 7, and was 0.54 eV off on average (8% of the insulator's calculated gap), mostly too low. That missed our marks, but beat predicting no change between like cases. Against 36 measured valence offsets at insulators, HSE06 was 0.73 eV off on average (36% of their size), mostly too low. That missed our marks, but beat predicting no change between like cases. HSE06's isotropic hyperfine couplings were a median of 22% from 9 measured ones. That missed our marks, but beat predicting no change between like cases. For amorphous Al₂O₃ on amorphous InGaZnO₄, the HSE06 barrier for holes from amorphous InGaZnO₄ into amorphous Al₂O₃, as a mean over its interfaces, is 1.21 eV (127%) under one laboratory's measurement, and has the opposite sign, so which side's band edge is the higher is probably wrong here."}, {"for": ["75%: a vacancy of O, with amorphous In₃GaZn₂O₈"], "about": "Plane-wave PAW DFT, with waves that fade out about a cutoff of 510 eV and end at 561, the one k-point (¼, ¼, ¼) and 0.01 eV of Gaussian smearing. The meta-GGA r²SCAN and the screened hybrid HSE06 each relaxed all the atoms, at a fixed lattice. The learned potential PET-MAD proposed the forms. Each defect is in its lowest held charge, and a group such as OH is whole unless a note says otherwise. A layer's band edges are calculated apart, in the same functional on a k-mesh, and lined up by the potential at its inner atoms. They are the bulk material's, and lack a thin layer's confinement, though a monolayer's are those of the lone sheet. A crystal's have r²SCAN's shift from spin–orbit coupling, which nothing else has, and a glass's lie in the tails of its bands. Against 10 measured activation energies of H₂'s reaction with dangling bonds and of the H's loss, with zero-point terms, HSE06 was 0.35 eV off on average (16% of their size). That missed our marks, but beat predicting no change between like cases. The others' mean misses were: HISS 0.36 eV (17%), r²SCAN 0.39 eV (18%). At the Si and Ge of a channel, its barriers counted from H₂ in the gas were on average 0.33 eV too low (21%), and its energies to free an H atom 0.48 eV too high (18%). Some of the measured barriers count from H₂ dissolved in the oxide, which could move that first error by 0.1 eV (6%) either way. Those are all in Si, SiGe, SiC or SiO₂, and no other material's, passivant's or step's energy was checked. r²SCAN's anharmonic X–H stretches were on average 2.6% from 12 measured ones, some of them on free surfaces. That failed our check, as it did no better between like cases than predicting no change. Against 10 measured levels of dangling bonds at Si and SiC under SiO₂, HSE06 was 0.58 eV off on average (28% of the gap). That failed our check, as it did no better between like cases than predicting no change. On Si its +1/0 levels were on average 0.31 eV too low (28%), and its 0/−1 levels 0.13 eV too high (12%). On SiC those of a C adatom over a second-layer C, which may not be the measured centre, were 2.01 eV too high (62%). Against 46 measured levels of main-group defects in bulk crystals, placed in the middle of such stacks' channels, HSE06 gave a value for 43, and was 0.13 eV off on average (7% of the gap). That missed our marks, but beat predicting no change between like cases. Against 24 measured levels of transition metals placed likewise, HSE06 was 0.18 eV off on average (13% of the gap). That passed our check. Against 9 measured levels in insulators, which are less surely assigned, HSE06 gave a value for 7, and was 0.54 eV off on average (8% of the insulator's calculated gap), mostly too low. That missed our marks, but beat predicting no change between like cases. Against 36 measured valence offsets at insulators, HSE06 was 0.73 eV off on average (36% of their size), mostly too low. That missed our marks, but beat predicting no change between like cases. HSE06's isotropic hyperfine couplings were a median of 22% from 9 measured ones. That missed our marks, but beat predicting no change between like cases."}], "members": [{"member": "50%: a vacancy of O, with amorphous InGaZnO₄", "note": "In HSE06's charge +6 the passivant has left the vacancy's neighbours, and bonds only to O130, O117 and O112. That charge's energies and levels are those of the open vacancy with the passivant beside it. In HSE06's charge +4 the passivant has left the vacancy's neighbours, and bonds only to O130 and O112. That charge's energies and levels are those of the open vacancy with the passivant beside it. With the passivant: In HSE06 these atoms have left their sites in the clean stack, by up to 2.3 Å: in charge +6, O117, O130 and Al149; in charge +5, S271, O130 and Al149; in charge +4, +3, +2 and +1, Al149. The energies and levels of such a charge include that rearrangement. With the passivant: In charge +3 the atoms ended in different forms in HSE06 and r²SCAN, so part of their difference is one of structure. With the passivant: In HSE06's charge +6 the stack has rebonded well beyond the defect, and an atom over 5 Å away has moved by over 1 Å. Its energy and levels include that rearrangement. With the passivant: In HSE06 the far atoms' potential fits the model of charge +6 poorly, so its correction is less sure.", "HSE06": 0.46, "HISS": 0.92, "TASK": -0.68, "r²SCAN": -0.5}, {"member": "75%: a vacancy of O, with amorphous In₃GaZn₂O₈", "note": "In HSE06's charge +6 the passivant has left the vacancy's neighbours, and bonds only to O84, O112 and O130. That charge's energies and levels are those of the open vacancy with the passivant beside it. In HSE06's charge +5 the passivant has left the vacancy's neighbours, and bonds only to O84 and O112. That charge's energies and levels are those of the open vacancy with the passivant beside it. In HSE06's charge +4 the passivant has left the vacancy's neighbours, and bonds only to O84 and O112. That charge's energies and levels are those of the open vacancy with the passivant beside it. With the passivant: In HSE06 these atoms have left their sites in the clean stack, by up to 1.5 Å: in charge +5, Zn59. The energies and levels of such a charge include that rearrangement. "}]}, {"quantity": "the level +4/+2 with the passivant, in eV over the valence edge of the material that each member names", "methods_and_checks": [{"for": ["50%: a vacancy of O, with amorphous InGaZnO₄"], "about": "Plane-wave PAW DFT, with waves that fade out about a cutoff of 510 eV and end at 561, the one k-point (¼, ¼, ¼) and 0.01 eV of Gaussian smearing. The meta-GGA r²SCAN and the screened hybrid HSE06 each relaxed all the atoms, at a fixed lattice. The learned potential PET-MAD proposed the forms. Each defect is in its lowest held charge, and a group such as OH is whole unless a note says otherwise. A layer's band edges are calculated apart, in the same functional on a k-mesh, and lined up by the potential at its inner atoms. They are the bulk material's, and lack a thin layer's confinement, though a monolayer's are those of the lone sheet. A crystal's have r²SCAN's shift from spin–orbit coupling, which nothing else has, and a glass's lie in the tails of its bands. Against 10 measured activation energies of H₂'s reaction with dangling bonds and of the H's loss, with zero-point terms, HSE06 was 0.35 eV off on average (16% of their size). That missed our marks, but beat predicting no change between like cases. The others' mean misses were: HISS 0.36 eV (17%), r²SCAN 0.39 eV (18%). At the Si and Ge of a channel, its barriers counted from H₂ in the gas were on average 0.33 eV too low (21%), and its energies to free an H atom 0.48 eV too high (18%). Some of the measured barriers count from H₂ dissolved in the oxide, which could move that first error by 0.1 eV (6%) either way. Those are all in Si, SiGe, SiC or SiO₂, and no other material's, passivant's or step's energy was checked. r²SCAN's anharmonic X–H stretches were on average 2.6% from 12 measured ones, some of them on free surfaces. That failed our check, as it did no better between like cases than predicting no change. Against 10 measured levels of dangling bonds at Si and SiC under SiO₂, HSE06 was 0.58 eV off on average (28% of the gap). That failed our check, as it did no better between like cases than predicting no change. On Si its +1/0 levels were on average 0.31 eV too low (28%), and its 0/−1 levels 0.13 eV too high (12%). On SiC those of a C adatom over a second-layer C, which may not be the measured centre, were 2.01 eV too high (62%). Against 46 measured levels of main-group defects in bulk crystals, placed in the middle of such stacks' channels, HSE06 gave a value for 43, and was 0.13 eV off on average (7% of the gap). That missed our marks, but beat predicting no change between like cases. Against 24 measured levels of transition metals placed likewise, HSE06 was 0.18 eV off on average (13% of the gap). That passed our check. Against 9 measured levels in insulators, which are less surely assigned, HSE06 gave a value for 7, and was 0.54 eV off on average (8% of the insulator's calculated gap), mostly too low. That missed our marks, but beat predicting no change between like cases. Against 36 measured valence offsets at insulators, HSE06 was 0.73 eV off on average (36% of their size), mostly too low. That missed our marks, but beat predicting no change between like cases. HSE06's isotropic hyperfine couplings were a median of 22% from 9 measured ones. That missed our marks, but beat predicting no change between like cases. For amorphous Al₂O₃ on amorphous InGaZnO₄, the HSE06 barrier for holes from amorphous InGaZnO₄ into amorphous Al₂O₃, as a mean over its interfaces, is 1.21 eV (127%) under one laboratory's measurement, and has the opposite sign, so which side's band edge is the higher is probably wrong here."}, {"for": ["75%: a vacancy of O, with amorphous In₃GaZn₂O₈"], "about": "Plane-wave PAW DFT, with waves that fade out about a cutoff of 510 eV and end at 561, the one k-point (¼, ¼, ¼) and 0.01 eV of Gaussian smearing. The meta-GGA r²SCAN and the screened hybrid HSE06 each relaxed all the atoms, at a fixed lattice. The learned potential PET-MAD proposed the forms. Each defect is in its lowest held charge, and a group such as OH is whole unless a note says otherwise. A layer's band edges are calculated apart, in the same functional on a k-mesh, and lined up by the potential at its inner atoms. They are the bulk material's, and lack a thin layer's confinement, though a monolayer's are those of the lone sheet. A crystal's have r²SCAN's shift from spin–orbit coupling, which nothing else has, and a glass's lie in the tails of its bands. Against 10 measured activation energies of H₂'s reaction with dangling bonds and of the H's loss, with zero-point terms, HSE06 was 0.35 eV off on average (16% of their size). That missed our marks, but beat predicting no change between like cases. The others' mean misses were: HISS 0.36 eV (17%), r²SCAN 0.39 eV (18%). At the Si and Ge of a channel, its barriers counted from H₂ in the gas were on average 0.33 eV too low (21%), and its energies to free an H atom 0.48 eV too high (18%). Some of the measured barriers count from H₂ dissolved in the oxide, which could move that first error by 0.1 eV (6%) either way. Those are all in Si, SiGe, SiC or SiO₂, and no other material's, passivant's or step's energy was checked. r²SCAN's anharmonic X–H stretches were on average 2.6% from 12 measured ones, some of them on free surfaces. That failed our check, as it did no better between like cases than predicting no change. Against 10 measured levels of dangling bonds at Si and SiC under SiO₂, HSE06 was 0.58 eV off on average (28% of the gap). That failed our check, as it did no better between like cases than predicting no change. On Si its +1/0 levels were on average 0.31 eV too low (28%), and its 0/−1 levels 0.13 eV too high (12%). On SiC those of a C adatom over a second-layer C, which may not be the measured centre, were 2.01 eV too high (62%). Against 46 measured levels of main-group defects in bulk crystals, placed in the middle of such stacks' channels, HSE06 gave a value for 43, and was 0.13 eV off on average (7% of the gap). That missed our marks, but beat predicting no change between like cases. Against 24 measured levels of transition metals placed likewise, HSE06 was 0.18 eV off on average (13% of the gap). That passed our check. Against 9 measured levels in insulators, which are less surely assigned, HSE06 gave a value for 7, and was 0.54 eV off on average (8% of the insulator's calculated gap), mostly too low. That missed our marks, but beat predicting no change between like cases. Against 36 measured valence offsets at insulators, HSE06 was 0.73 eV off on average (36% of their size), mostly too low. That missed our marks, but beat predicting no change between like cases. HSE06's isotropic hyperfine couplings were a median of 22% from 9 measured ones. That missed our marks, but beat predicting no change between like cases."}], "members": [{"member": "50%: a vacancy of O, with amorphous InGaZnO₄", "note": "In HSE06's charge +6 the passivant has left the vacancy's neighbours, and bonds only to O130, O117 and O112. That charge's energies and levels are those of the open vacancy with the passivant beside it. In HSE06's charge +4 the passivant has left the vacancy's neighbours, and bonds only to O130 and O112. That charge's energies and levels are those of the open vacancy with the passivant beside it. With the passivant: In HSE06 these atoms have left their sites in the clean stack, by up to 2.3 Å: in charge +6, O117, O130 and Al149; in charge +5, S271, O130 and Al149; in charge +4, +3, +2 and +1, Al149. The energies and levels of such a charge include that rearrangement. With the passivant: In charge +3 the atoms ended in different forms in HSE06 and r²SCAN, so part of their difference is one of structure. With the passivant: In HSE06's charge +6 the stack has rebonded well beyond the defect, and an atom over 5 Å away has moved by over 1 Å. Its energy and levels include that rearrangement. With the passivant: In HSE06 the far atoms' potential fits the model of charge +6 poorly, so its correction is less sure.", "HSE06": 1.64, "HISS": 2.19, "TASK": 0.69, "r²SCAN": 0.71}, {"member": "75%: a vacancy of O, with amorphous In₃GaZn₂O₈", "note": "In HSE06's charge +6 the passivant has left the vacancy's neighbours, and bonds only to O84, O112 and O130. That charge's energies and levels are those of the open vacancy with the passivant beside it. In HSE06's charge +5 the passivant has left the vacancy's neighbours, and bonds only to O84 and O112. That charge's energies and levels are those of the open vacancy with the passivant beside it. In HSE06's charge +4 the passivant has left the vacancy's neighbours, and bonds only to O84 and O112. That charge's energies and levels are those of the open vacancy with the passivant beside it. With the passivant: In HSE06 these atoms have left their sites in the clean stack, by up to 1.5 Å: in charge +5, Zn59. The energies and levels of such a charge include that rearrangement. ", "HSE06": 1.6, "HISS": 2.2, "TASK": 0.4, "r²SCAN": 0.6}], "agreement": {"margin": 0.05, "HISS against HSE06": {"on_each_member's_sign": {"agree": 2, "disagree": 0}, "on_each_pair's_order": {"agree": 0, "disagree": 0, "too_close_to_tell": 1}, "mean_difference": 0.575, "mean_absolute_difference_as_percent_of_the_mean_size": 35.5, "mean_absolute_difference_in_changes_between_members_as_percent_of_their_mean_size": null}, "TASK against HSE06": {"on_each_member's_sign": {"agree": 2, "disagree": 0}, "on_each_pair's_order": {"agree": 0, "disagree": 0, "too_close_to_tell": 1}, "mean_difference": -1.08, "mean_absolute_difference_as_percent_of_the_mean_size": 66.4, "mean_absolute_difference_in_changes_between_members_as_percent_of_their_mean_size": null}, "r²SCAN against HSE06": {"on_each_member's_sign": {"agree": 2, "disagree": 0}, "on_each_pair's_order": {"agree": 0, "disagree": 0, "too_close_to_tell": 1}, "mean_difference": -0.965, "mean_absolute_difference_as_percent_of_the_mean_size": 59.6, "mean_absolute_difference_in_changes_between_members_as_percent_of_their_mean_size": null}}}]}